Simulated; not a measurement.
{"material": "Pb in Co at 500 K", "family": "solutes at the grain boundaries of liners, plugs and other chip metals", "design": {"metal": "Co", "solute": "Pb", "kelvin": 500}, "subject": "A solute's segregation to high-angle grain boundaries of a metal", "method": "The DFT code: r²SCAN with PAW at 420 eV and Gaussian smearing of 0.2 eV, extrapolated to none, with spin where the host is Co, and a starting spin on solutes that may keep one. One solute lies in a crystal of 96 to 128 atoms, or at one of three high-angle boundaries in a periodic bicrystal of 80 to 112. The learned potential PET-OMat (or PET-MAD, for Ti, and for O and F in Co, Mo and W) picks up to four sites at each, and DFT relaxes them. The boundaries' widths, the harmonic vibrations and the thermal expansion come from such a potential. White and Coghlan's isotherm combines the sites. Each energy is corrected, from DFT's stress, for the strain that the cell would release if the grain could swell or the boundary widen. The boundary's stiffness is the potential's.", "check_against_measurements": {"summary": "No usable free energy of one solute was found measured in any of these metals, so the checks are on others. On fourteen pairs in Cu, Ni, Al, Pt and Nb, the change between two solutes was 0.28 eV off, against 0.46 for predicting no change, and on ten in Fe it was 0.55 against 0.35, mostly since P and S were 1.1 and 0.7 eV too strong, with nearly every large change in the right direction. The measured values were about 0.6 of ours, so the error grows with the strength. Four pairs in hcp metals were checked, which is too few for a verdict. Ca and Y in Mg (−0.37 and −0.25 eV) were near the −0.32 and −0.27 that we derived from single boundaries' profiles (Mouhib 2024, whose own value from the peak is about −0.16, and Robson 2016). Co and Cr in Zr were too strong by 1.2 and 0.5 eV, against tracer diffusion's −0.07 and 0 (Corvalán Moya 2007), and the cause is unchecked. In an as-grown Ru film, which needn't be at equilibrium, one impurity that segregates in our calculation wasn't enriched at the boundaries (Wang and co-workers). Nothing checks the deepest site or the added volume, and the clean boundaries' energies, which the reports print, failed a check against hot metals, by threefold in W and Mo.", "properties": {"free energy of segregation to the boundaries": {"bar": "unchecked", "least_change_taken_as_resolved": "0.7 eV"}}, "failed": {"a clean boundary's energy": "an error in a change of 0.60 in the logarithm, against a bar of 0.30 and 0.50 for predicting no change"}}, "limits": "Three ordered boundaries stand for a polycrystal's. The sites fill independently, so solutes neither attract nor repel one another, beyond their own images 5 to 10 Å away. Whether the solute would dissolve or precipitate isn't tested. A site is set aside if the boundary rebuilds around it and stays so without the solute. In the small cell one grain can slide about 1 Å towards a solute. Such sites are kept, and their number is rough. A solute with no preference comes out near −0.05 eV, since the sites that are counted can make several monolayers. The boundaries in Ti, hcp Co and Au include twins or other boundaries of low energy, since some that are more general rebuild in the potential. r²SCAN in the DFT code gives hcp Co a fault of −75 mJ/m², against a measured 27 (Korner 1983), and magnetises Pd, which is held nonmagnetic here. The causes are unchecked. A solute with spin starts from one state in each cell, and no lower one is sought. In test cells of non-magnetic metals, of which only Cu's had a grain boundary, other starts lowered none by more than 0.13 eV, except Co in Au (0.7 eV). At the twist boundaries of Ti and hcp Co, the k-mesh lacks some of the cell's symmetry along its long axis, which the DFT code may warn of. The effect wasn't measured.", "values": [{"property": "volume that one dissolved atom adds", "value": 11.805, "unit": "Å³"}, {"property": "free energy of segregation to the boundaries", "value": -1.178, "unit": "eV"}, {"property": "segregation energy at the deepest site that was calculated", "value": -1.489, "unit": "eV"}], "free_energy_of_segregation_eV_by_kelvin": {"400": -1.163, "500": -1.178, "600": -1.186, "700": -1.186, "800": -1.183, "900": -1.179}, "report": "Co is fcc here, with a = 3.514 Å and a bulk modulus of 210 GPa, and is ferromagnetic, with 1.95 µB an atom.\nIn the grain, Pb (in place of one Co, 12 neighbours at 2.61 Å and the next at 3.52) changes the volume by +11.81 Å³, or +109% of one Co atom's. The learned potential PET-OMat relaxed that cell, and r²SCAN relaxed it further.\nThe energy to move one Pb from the grain to each site, without vibrations, so that a negative one attracts it. The learned potential PET-OMat picked and first relaxed these sites, and r²SCAN in the DFT code relaxed them further wherever its forces asked for that. A site's number names a place in that clean boundary, and is the same for every solute in this metal. Its count can take in other sites that are nearly alike.\n  Σ5(210) tilt, clean 1.48 J/m² at 0 K:\n    -1.48 eV, counted as 7.2 sites/nm² (in place of one Co, 0.0 Å from site 3, 12 neighbours at 2.70 Å and the next at 3.51)\n    -1.08 eV, counted as 14.5 sites/nm² (in place of one Co, 0.4 Å from site 2, 12 neighbours at 2.57–3.02 Å and the next at 3.23)\n  Σ5(310) tilt, clean 1.42 J/m² at 0 K:\n    -1.49 eV, counted as 5.1 sites/nm² (in place of one Co, 0.1 Å from site 2, 14 neighbours at 2.66–2.87 Å and the next at 3.52)\n  Σ5(100) twist, clean 1.22 J/m² at 0 K:\n    -1.10 eV, counted as 6.5 sites/nm² (in place of one Co, with the grains slid, 12 neighbours at 2.65–2.73 Å and the next at 3.39)\n    -0.27 eV, counted as 0.8 sites/nm² (interstitial, with the grains slid, 12 neighbours at 2.55–2.88 Å and the next at 3.33)\nTo the three boundaries together, at 500 K and a quarter of a monolayer, the free energy of segregation is -1.18 eV. It would be -1.15 without the vibrations and thermal expansion, which are the learned potential's, on the structures that it relaxed.", "cells": [{"cell": "clean grain", "dft_version": "0.2.0", "k_mesh": [6, 6, 6], "energy_eV": -554207.6411889852, "stress_GPa": [[0.1289, 0.0, -0.0], [0.0, 0.1289, 0.0], [-0.0, 0.0, 0.1289]], "total_site_moment_bohr_magnetons": 210.28, "start_made_by": "the ideal lattice", "start_angstrom": {"symbols": ["Co", "Co", "Co", "Co", "Co", "Co", "Co", "Co", "Co", "Co", "Co", "Co", "Co", "Co", "Co", "Co", "Co", "Co", "Co", "Co", "Co", "Co", "Co", "Co", "Co", "Co", "Co", "Co", "Co", "Co", "Co", "Co", "Co", "Co", "Co", "Co", "Co", "Co", "Co", "Co", "Co", "Co", "Co", "Co", "Co", "Co", "Co", "Co", "Co", "Co", "Co", "Co", "Co", "Co", "Co", "Co", "Co", "Co", "Co", "Co", "Co", "Co", "Co", "Co", "Co", "Co", "Co", "Co", "Co", "Co", "Co", "Co", "Co", "Co", "Co", "Co", "Co", "Co", "Co", "Co", "Co", "Co", "Co", "Co", "Co", "Co", "Co", "Co", "Co", "Co", "Co", "Co", "Co", "Co", "Co", "Co", "Co", "Co", "Co", "Co", "Co", "Co", "Co", "Co", "Co", "Co", "Co", "Co"], "cell": [[10.5414, 0.0, 0.0], [0.0, 10.5414, 0.0], [0.0, 0.0, 10.5414]], "positions": [[0.0, 0.0, 0.0], [0.0, 1.7569, 1.7569], [1.7569, 0.0, 1.7569], [1.7569, 1.7569, 0.0], [0.0, 0.0, 3.5138], [0.0, 1.7569, 5.2707], [1.7569, 0.0, 5.2707], [1.7569, 1.7569, 3.5138], [0.0, 0.0, 7.0276], [0.0, 1.7569, 8.7845], [1.7569, 0.0, 8.7845], [1.7569, 1.7569, 7.0276], [0.0, 3.5138, 0.0], [0.0, 5.2707, 1.7569], [1.7569, 3.5138, 1.7569], [1.7569, 5.2707, 0.0], [0.0, 3.5138, 3.5138], [0.0, 5.2707, 5.2707], [1.7569, 3.5138, 5.2707], [1.7569, 5.2707, 3.5138], [0.0, 3.5138, 7.0276], [0.0, 5.2707, 8.7845], [1.7569, 3.5138, 8.7845], [1.7569, 5.2707, 7.0276], [0.0, 7.0276, 0.0], [0.0, 8.7845, 1.7569], [1.7569, 7.0276, 1.7569], [1.7569, 8.7845, 0.0], [0.0, 7.0276, 3.5138], [0.0, 8.7845, 5.2707], [1.7569, 7.0276, 5.2707], [1.7569, 8.7845, 3.5138], [0.0, 7.0276, 7.0276], [0.0, 8.7845, 8.7845], [1.7569, 7.0276, 8.7845], [1.7569, 8.7845, 7.0276], [3.5138, 0.0, 0.0], [3.5138, 1.7569, 1.7569], [5.2707, 0.0, 1.7569], [5.2707, 1.7569, 0.0], [3.5138, 0.0, 3.5138], [3.5138, 1.7569, 5.2707], [5.2707, 0.0, 5.2707], [5.2707, 1.7569, 3.5138], [3.5138, 0.0, 7.0276], [3.5138, 1.7569, 8.7845], [5.2707, 0.0, 8.7845], [5.2707, 1.7569, 7.0276], [3.5138, 3.5138, 0.0], [3.5138, 5.2707, 1.7569], [5.2707, 3.5138, 1.7569], [5.2707, 5.2707, 0.0], [3.5138, 3.5138, 3.5138], [3.5138, 5.2707, 5.2707], [5.2707, 3.5138, 5.2707], [5.2707, 5.2707, 3.5138], [3.5138, 3.5138, 7.0276], [3.5138, 5.2707, 8.7845], [5.2707, 3.5138, 8.7845], [5.2707, 5.2707, 7.0276], [3.5138, 7.0276, 0.0], [3.5138, 8.7845, 1.7569], [5.2707, 7.0276, 1.7569], [5.2707, 8.7845, 0.0], [3.5138, 7.0276, 3.5138], [3.5138, 8.7845, 5.2707], [5.2707, 7.0276, 5.2707], [5.2707, 8.7845, 3.5138], [3.5138, 7.0276, 7.0276], [3.5138, 8.7845, 8.7845], [5.2707, 7.0276, 8.7845], [5.2707, 8.7845, 7.0276], [7.0276, 0.0, 0.0], [7.0276, 1.7569, 1.7569], [8.7845, 0.0, 1.7569], [8.7845, 1.7569, 0.0], [7.0276, 0.0, 3.5138], [7.0276, 1.7569, 5.2707], [8.7845, 0.0, 5.2707], [8.7845, 1.7569, 3.5138], [7.0276, 0.0, 7.0276], [7.0276, 1.7569, 8.7845], [8.7845, 0.0, 8.7845], [8.7845, 1.7569, 7.0276], [7.0276, 3.5138, 0.0], [7.0276, 5.2707, 1.7569], [8.7845, 3.5138, 1.7569], [8.7845, 5.2707, 0.0], [7.0276, 3.5138, 3.5138], [7.0276, 5.2707, 5.2707], [8.7845, 3.5138, 5.2707], [8.7845, 5.2707, 3.5138], [7.0276, 3.5138, 7.0276], [7.0276, 5.2707, 8.7845], [8.7845, 3.5138, 8.7845], [8.7845, 5.2707, 7.0276], [7.0276, 7.0276, 0.0], [7.0276, 8.7845, 1.7569], [8.7845, 7.0276, 1.7569], [8.7845, 8.7845, 0.0], [7.0276, 7.0276, 3.5138], [7.0276, 8.7845, 5.2707], [8.7845, 7.0276, 5.2707], [8.7845, 8.7845, 3.5138], [7.0276, 7.0276, 7.0276], [7.0276, 8.7845, 8.7845], [8.7845, 7.0276, 8.7845], [8.7845, 8.7845, 7.0276]]}, "relaxed_by_dft_angstrom": {"symbols": ["Co", "Co", "Co", "Co", "Co", "Co", "Co", "Co", "Co", "Co", "Co", "Co", "Co", "Co", "Co", "Co", "Co", "Co", "Co", "Co", "Co", "Co", "Co", "Co", "Co", "Co", "Co", "Co", "Co", "Co", "Co", "Co", "Co", "Co", "Co", "Co", "Co", "Co", "Co", "Co", "Co", "Co", "Co", "Co", "Co", "Co", "Co", "Co", "Co", "Co", "Co", "Co", "Co", "Co", "Co", "Co", "Co", "Co", "Co", "Co", "Co", "Co", "Co", "Co", "Co", "Co", "Co", "Co", "Co", "Co", "Co", "Co", "Co", "Co", "Co", "Co", "Co", "Co", "Co", "Co", "Co", "Co", "Co", "Co", "Co", "Co", "Co", "Co", "Co", "Co", "Co", "Co", "Co", "Co", "Co", "Co", "Co", "Co", "Co", "Co", "Co", "Co", "Co", "Co", "Co", "Co", "Co", "Co"], "cell": [[10.5414, 0.0, 0.0], [0.0, 10.5414, 0.0], [0.0, 0.0, 10.5414]], "positions": [[0.0, 0.0, 0.0], [0.0, 1.7569, 1.7569], [1.7569, 0.0, 1.7569], [1.7569, 1.7569, 0.0], [0.0, 0.0, 3.5138], [0.0, 1.7569, 5.2707], [1.7569, 0.0, 5.2707], [1.7569, 1.7569, 3.5138], [0.0, 0.0, 7.0276], [0.0, 1.7569, 8.7845], [1.7569, 0.0, 8.7845], [1.7569, 1.7569, 7.0276], [0.0, 3.5138, 0.0], [0.0, 5.2707, 1.7569], [1.7569, 3.5138, 1.7569], [1.7569, 5.2707, 0.0], [0.0, 3.5138, 3.5138], [0.0, 5.2707, 5.2707], [1.7569, 3.5138, 5.2707], [1.7569, 5.2707, 3.5138], [0.0, 3.5138, 7.0276], [0.0, 5.2707, 8.7845], [1.7569, 3.5138, 8.7845], [1.7569, 5.2707, 7.0276], [0.0, 7.0276, 0.0], [0.0, 8.7845, 1.7569], [1.7569, 7.0276, 1.7569], [1.7569, 8.7845, 0.0], [0.0, 7.0276, 3.5138], [0.0, 8.7845, 5.2707], [1.7569, 7.0276, 5.2707], [1.7569, 8.7845, 3.5138], [0.0, 7.0276, 7.0276], [0.0, 8.7845, 8.7845], [1.7569, 7.0276, 8.7845], [1.7569, 8.7845, 7.0276], [3.5138, 0.0, 0.0], [3.5138, 1.7569, 1.7569], [5.2707, 0.0, 1.7569], [5.2707, 1.7569, 0.0], [3.5138, 0.0, 3.5138], [3.5138, 1.7569, 5.2707], [5.2707, 0.0, 5.2707], [5.2707, 1.7569, 3.5138], [3.5138, 0.0, 7.0276], [3.5138, 1.7569, 8.7845], [5.2707, 0.0, 8.7845], [5.2707, 1.7569, 7.0276], [3.5138, 3.5138, 0.0], [3.5138, 5.2707, 1.7569], [5.2707, 3.5138, 1.7569], [5.2707, 5.2707, 0.0], [3.5138, 3.5138, 3.5138], [3.5138, 5.2707, 5.2707], [5.2707, 3.5138, 5.2707], [5.2707, 5.2707, 3.5138], [3.5138, 3.5138, 7.0276], [3.5138, 5.2707, 8.7845], [5.2707, 3.5138, 8.7845], [5.2707, 5.2707, 7.0276], [3.5138, 7.0276, 0.0], [3.5138, 8.7845, 1.7569], [5.2707, 7.0276, 1.7569], [5.2707, 8.7845, 0.0], [3.5138, 7.0276, 3.5138], [3.5138, 8.7845, 5.2707], [5.2707, 7.0276, 5.2707], [5.2707, 8.7845, 3.5138], [3.5138, 7.0276, 7.0276], [3.5138, 8.7845, 8.7845], [5.2707, 7.0276, 8.7845], [5.2707, 8.7845, 7.0276], [7.0276, 0.0, 0.0], [7.0276, 1.7569, 1.7569], [8.7845, 0.0, 1.7569], [8.7845, 1.7569, 0.0], [7.0276, 0.0, 3.5138], [7.0276, 1.7569, 5.2707], [8.7845, 0.0, 5.2707], [8.7845, 1.7569, 3.5138], [7.0276, 0.0, 7.0276], [7.0276, 1.7569, 8.7845], [8.7845, 0.0, 8.7845], [8.7845, 1.7569, 7.0276], [7.0276, 3.5138, 0.0], [7.0276, 5.2707, 1.7569], [8.7845, 3.5138, 1.7569], [8.7845, 5.2707, 0.0], [7.0276, 3.5138, 3.5138], [7.0276, 5.2707, 5.2707], [8.7845, 3.5138, 5.2707], [8.7845, 5.2707, 3.5138], [7.0276, 3.5138, 7.0276], [7.0276, 5.2707, 8.7845], [8.7845, 3.5138, 8.7845], [8.7845, 5.2707, 7.0276], [7.0276, 7.0276, 0.0], [7.0276, 8.7845, 1.7569], [8.7845, 7.0276, 1.7569], [8.7845, 8.7845, 0.0], [7.0276, 7.0276, 3.5138], [7.0276, 8.7845, 5.2707], [8.7845, 7.0276, 5.2707], [8.7845, 8.7845, 3.5138], [7.0276, 7.0276, 7.0276], [7.0276, 8.7845, 8.7845], [8.7845, 7.0276, 8.7845], [8.7845, 8.7845, 7.0276]]}}, {"cell": "grain with one Pb", "site": "in place of one Co, 12 neighbours at 2.61 Å and the next at 3.52", "energy_from_the_grain_eV": 0.0, "dft_version": "0.2.0", "k_mesh": [6, 6, 6], "energy_eV": -560994.1931833634, "stress_GPa": [[-1.9865, 0.0, -0.0], [0.0, -1.9865, -0.0], [-0.0, -0.0, -1.9865]], "total_site_moment_bohr_magnetons": 207.23, "start_made_by": "relaxation in the learned potential PET-OMat", "start_angstrom": {"symbols": ["Pb", "Co", "Co", "Co", "Co", "Co", "Co", "Co", "Co", "Co", "Co", "Co", "Co", "Co", "Co", "Co", "Co", "Co", "Co", "Co", "Co", "Co", "Co", "Co", "Co", "Co", "Co", "Co", "Co", "Co", "Co", "Co", "Co", "Co", "Co", "Co", "Co", "Co", "Co", "Co", "Co", "Co", "Co", "Co", "Co", "Co", "Co", "Co", "Co", "Co", "Co", "Co", "Co", "Co", "Co", "Co", "Co", "Co", "Co", "Co", "Co", "Co", "Co", "Co", "Co", "Co", "Co", "Co", "Co", "Co", "Co", "Co", "Co", "Co", "Co", "Co", "Co", "Co", "Co", "Co", "Co", "Co", "Co", "Co", "Co", "Co", "Co", "Co", "Co", "Co", "Co", "Co", "Co", "Co", "Co", "Co", "Co", "Co", "Co", "Co", "Co", "Co", "Co", "Co", "Co", "Co", "Co", "Co"], "cell": [[10.5414, 0.0, 0.0], [0.0, 10.5414, 0.0], [0.0, 0.0, 10.5414]], "positions": [[0.001141, 0.002503, 0.005775], [0.001141, 1.864023, 1.867295], [1.862661, 0.002503, 1.867295], [1.862661, 1.864023, 0.005775], [0.001141, 0.002503, 3.513963], [0.001141, 1.758351, 5.276475], [1.756989, 0.002503, 5.276475], [1.771099, 1.77246, 3.535131], [0.001141, 0.002503, 7.038987], [0.001141, 1.864023, 8.685655], [1.862661, 0.002503, 8.685655], [1.771099, 1.77246, 7.017819], [0.001141, 3.510691, 0.005775], [0.001141, 5.273203, 1.761623], [1.771099, 3.531859, 1.775732], [1.756989, 5.273203, 0.005775], [0.001141, 3.535552, 3.538824], [0.001141, 5.273203, 5.276475], [1.764409, 3.526282, 5.276475], [1.764409, 5.273203, 3.529554], [0.001141, 3.535552, 7.014126], [0.001141, 5.273203, 8.791327], [1.771099, 3.531859, 8.777218], [1.764409, 5.273203, 7.023396], [0.001141, 7.035715, 0.005775], [0.001141, 8.682383, 1.867295], [1.771099, 7.014547, 1.775732], [1.862661, 8.682383, 0.005775], [0.001141, 7.010854, 3.538824], [0.001141, 8.788055, 5.276475], [1.764409, 7.020124, 5.276475], [1.771099, 8.773946, 3.535131], [0.001141, 7.010854, 7.014126], [0.001141, 8.682383, 8.685655], [1.771099, 7.014547, 8.777218], [1.771099, 8.773946, 7.017819], [3.509329, 0.002503, 0.005775], [3.530497, 1.77246, 1.775732], [5.271841, 0.002503, 1.761623], [5.271841, 1.758351, 0.005775], [3.534191, 0.002503, 3.538824], [3.524921, 1.765771, 5.276475], [5.271841, 0.002503, 5.276475], [5.271841, 1.765771, 3.529554], [3.534191, 0.002503, 7.014126], [3.530497, 1.77246, 8.777218], [5.271841, 0.002503, 8.791327], [5.271841, 1.765771, 7.023396], [3.534191, 3.535552, 0.005775], [3.524921, 5.273203, 1.769043], [5.271841, 3.526282, 1.769043], [5.271841, 5.273203, 0.005775], [3.522114, 3.523475, 3.526747], [3.519316, 5.273203, 5.276475], [5.271841, 3.520678, 5.276475], [5.271841, 5.273203, 3.523949], [3.522114, 3.523475, 7.026203], [3.524921, 5.273203, 8.783907], [5.271841, 3.526282, 8.783907], [5.271841, 5.273203, 7.029001], [3.534191, 7.010854, 0.005775], [3.530497, 8.773946, 1.775732], [5.271841, 7.020124, 1.769043], [5.271841, 8.788055, 0.005775], [3.522114, 7.022931, 3.526747], [3.524921, 8.780635, 5.276475], [5.271841, 7.025729, 5.276475], [5.271841, 8.780635, 3.529554], [3.522114, 7.022931, 7.026203], [3.530497, 8.773946, 8.777218], [5.271841, 7.020124, 8.783907], [5.271841, 8.780635, 7.023396], [7.034353, 0.002503, 0.005775], [7.013186, 1.77246, 1.775732], [8.681021, 0.002503, 1.867295], [8.681021, 1.864023, 0.005775], [7.009492, 0.002503, 3.538824], [7.018762, 1.765771, 5.276475], [8.786693, 0.002503, 5.276475], [8.772584, 1.77246, 3.535131], [7.009492, 0.002503, 7.014126], [7.013186, 1.77246, 8.777218], [8.681021, 0.002503, 8.685655], [8.772584, 1.77246, 7.017819], [7.009492, 3.535552, 0.005775], [7.018762, 5.273203, 1.769043], [8.772584, 3.531859, 1.775732], [8.786693, 5.273203, 0.005775], [7.021569, 3.523475, 3.526747], [7.024367, 5.273203, 5.276475], [8.779274, 3.526282, 5.276475], [8.779274, 5.273203, 3.529554], [7.021569, 3.523475, 7.026203], [7.018762, 5.273203, 8.783907], [8.772584, 3.531859, 8.777218], [8.779274, 5.273203, 7.023396], [7.009492, 7.010854, 0.005775], [7.013186, 8.773946, 1.775732], [8.772584, 7.014547, 1.775732], [8.681021, 8.682383, 0.005775], [7.021569, 7.022931, 3.526747], [7.018762, 8.780635, 5.276475], [8.779274, 7.020124, 5.276475], [8.772584, 8.773946, 3.535131], [7.021569, 7.022931, 7.026203], [7.013186, 8.773946, 8.777218], [8.772584, 7.014547, 8.777218], [8.772584, 8.773946, 7.017819]]}, "relaxed_by_dft_angstrom": {"symbols": ["Pb", "Co", "Co", "Co", "Co", "Co", "Co", "Co", "Co", "Co", "Co", "Co", "Co", "Co", "Co", "Co", "Co", "Co", "Co", "Co", "Co", "Co", "Co", "Co", "Co", "Co", "Co", "Co", "Co", "Co", "Co", "Co", "Co", "Co", "Co", "Co", "Co", "Co", "Co", "Co", "Co", "Co", "Co", "Co", "Co", "Co", "Co", "Co", "Co", "Co", "Co", "Co", "Co", "Co", "Co", "Co", "Co", "Co", "Co", "Co", "Co", "Co", "Co", "Co", "Co", "Co", "Co", "Co", "Co", "Co", "Co", "Co", "Co", "Co", "Co", "Co", "Co", "Co", "Co", "Co", "Co", "Co", "Co", "Co", "Co", "Co", "Co", "Co", "Co", "Co", "Co", "Co", "Co", "Co", "Co", "Co", "Co", "Co", "Co", "Co", "Co", "Co", "Co", "Co", "Co", "Co", "Co", "Co"], "cell": [[10.5414, 0.0, 0.0], [0.0, 10.5414, 0.0], [0.0, 0.0, 10.5414]], "positions": [[0.001141, 0.002503, 0.005775], [0.001141, 1.848128, 1.8514], [1.846767, 0.002503, 1.8514], [1.846767, 1.848128, 0.005775], [0.001141, 0.002503, 3.522977], [0.001141, 1.764259, 5.276475], [1.762897, 0.002503, 5.276475], [1.773896, 1.775258, 3.535423], [0.001141, 0.002503, 7.029973], [0.001141, 1.848128, 8.70155], [1.846767, 0.002503, 8.70155], [1.773896, 1.775258, 7.017527], [0.001141, 3.519705, 0.005775], [0.001141, 5.273203, 1.767531], [1.773896, 3.532151, 1.77853], [1.762897, 5.273203, 0.005775], [0.001141, 3.532921, 3.536193], [0.001141, 5.273203, 5.276475], [1.764858, 3.526152, 5.276475], [1.764858, 5.273203, 3.529424], [0.001141, 3.532921, 7.016757], [0.001141, 5.273203, 8.785419], [1.773896, 3.532151, 8.77442], [1.764858, 5.273203, 7.023526], [0.001141, 7.026701, 0.005775], [0.001141, 8.698278, 1.8514], [1.773896, 7.014255, 1.77853], [1.846767, 8.698278, 0.005775], [0.001141, 7.013485, 3.536193], [0.001141, 8.782147, 5.276475], [1.764858, 7.020254, 5.276475], [1.773896, 8.771148, 3.535423], [0.001141, 7.013485, 7.016757], [0.001141, 8.698278, 8.70155], [1.773896, 7.014255, 8.77442], [1.773896, 8.771148, 7.017527], [3.518343, 0.002503, 0.005775], [3.530789, 1.775258, 1.77853], [5.271841, 0.002503, 1.767531], [5.271841, 1.764259, 0.005775], [3.53156, 0.002503, 3.536193], [3.52479, 1.76622, 5.276475], [5.271841, 0.002503, 5.276475], [5.271841, 1.76622, 3.529424], [3.53156, 0.002503, 7.016757], [3.530789, 1.775258, 8.77442], [5.271841, 0.002503, 8.785419], [5.271841, 1.76622, 7.023526], [3.53156, 3.532921, 0.005775], [3.52479, 5.273203, 1.769492], [5.271841, 3.526152, 1.769492], [5.271841, 5.273203, 0.005775], [3.522545, 3.523906, 3.527178], [3.521121, 5.273203, 5.276475], [5.271841, 3.522483, 5.276475], [5.271841, 5.273203, 3.525755], [3.522545, 3.523906, 7.025772], [3.52479, 5.273203, 8.783458], [5.271841, 3.526152, 8.783458], [5.271841, 5.273203, 7.027195], [3.53156, 7.013485, 0.005775], [3.530789, 8.771148, 1.77853], [5.271841, 7.020254, 1.769492], [5.271841, 8.782147, 0.005775], [3.522545, 7.0225, 3.527178], [3.52479, 8.780186, 5.276475], [5.271841, 7.023923, 5.276475], [5.271841, 8.780186, 3.529424], [3.522545, 7.0225, 7.025772], [3.530789, 8.771148, 8.77442], [5.271841, 7.020254, 8.783458], [5.271841, 8.780186, 7.023526], [7.025339, 0.002503, 0.005775], [7.012893, 1.775258, 1.77853], [8.696916, 0.002503, 1.8514], [8.696916, 1.848128, 0.005775], [7.012123, 0.002503, 3.536193], [7.018892, 1.76622, 5.276475], [8.780785, 0.002503, 5.276475], [8.769787, 1.775258, 3.535423], [7.012123, 0.002503, 7.016757], [7.012893, 1.775258, 8.77442], [8.696916, 0.002503, 8.70155], [8.769787, 1.775258, 7.017527], [7.012123, 3.532921, 0.005775], [7.018892, 5.273203, 1.769492], [8.769787, 3.532151, 1.77853], [8.780785, 5.273203, 0.005775], [7.021138, 3.523906, 3.527178], [7.022561, 5.273203, 5.276475], [8.778824, 3.526152, 5.276475], [8.778824, 5.273203, 3.529424], [7.021138, 3.523906, 7.025772], [7.018892, 5.273203, 8.783458], [8.769787, 3.532151, 8.77442], [8.778824, 5.273203, 7.023526], [7.012123, 7.013485, 0.005775], [7.012893, 8.771148, 1.77853], [8.769787, 7.014255, 1.77853], [8.696916, 8.698278, 0.005775], [7.021138, 7.0225, 3.527178], [7.018892, 8.780186, 5.276475], [8.778824, 7.020254, 5.276475], [8.769787, 8.771148, 3.535423], [7.021138, 7.0225, 7.025772], [7.012893, 8.771148, 8.77442], [8.769787, 7.014255, 8.77442], [8.769787, 8.771148, 7.017527]]}}, {"cell": "clean Σ5(210) tilt boundary", "dft_version": "0.2.0", "k_mesh": [5, 4, 2], "energy_eV": -451566.4246210194, "stress_GPa": [[1.6314, -0.0106, 0.0351], [-0.0106, 3.216, 0.0229], [0.0351, 0.0229, 0.1059]], "total_site_moment_bohr_magnetons": 171.86, "start_made_by": "relaxation in the learned potential PET-OMat", "start_angstrom": {"symbols": ["Co", "Co", "Co", "Co", "Co", "Co", "Co", "Co", "Co", "Co", "Co", "Co", "Co", "Co", "Co", "Co", "Co", "Co", "Co", "Co", "Co", "Co", "Co", "Co", "Co", "Co", "Co", "Co", "Co", "Co", "Co", "Co", "Co", "Co", "Co", "Co", "Co", "Co", "Co", "Co", "Co", "Co", "Co", "Co", "Co", "Co", "Co", "Co", "Co", "Co", "Co", "Co", "Co", "Co", "Co", "Co", "Co", "Co", "Co", "Co", "Co", "Co", "Co", "Co", "Co", "Co", "Co", "Co", "Co", "Co", "Co", "Co", "Co", "Co", "Co", "Co", "Co", "Co", "Co", "Co", "Co", "Co", "Co", "Co", "Co", "Co", "Co", "Co"], "cell": [[7.0276, 0.0, 0.0], [0.0, 7.857096, -0.0], [-1.7569, -0.78571, 17.805987]], "positions": [[1.753147, 3.133728, 14.070207], [3.510207, 4.693011, 14.590036], [1.753363, 6.259583, 15.442981], [1.753302, 3.944539, 16.295298], [3.510115, 5.486709, 17.005949], [5.267083, -0.78548, 17.817278], [1.753352, 1.585137, 0.82262], [3.510165, 3.127307, 1.533271], [3.510104, 0.812263, 2.385587], [1.75326, 2.378835, 3.238532], [3.510319, 3.938118, 3.758361], [1.752694, 5.520577, 12.975297], [1.753119, 3.137698, 11.877654], [3.509909, 4.696283, 11.354159], [3.509965, 2.325697, 10.513047], [1.753144, 3.947771, 9.649158], [1.753283, 1.571649, 8.914284], [3.510322, 3.124075, 8.17941], [1.753502, 4.74615, 7.315522], [1.753558, 2.375563, 6.474409], [3.510348, 3.934149, 5.950914], [3.510773, 1.551269, 4.853271], [3.510047, 7.062276, 14.070207], [5.267107, 0.764463, 14.590036], [3.510263, 2.331036, 15.442981], [3.510202, 0.015991, 16.295298], [5.267015, 1.558161, 17.005949], [-0.003617, 3.143068, 17.817278], [3.510252, 5.513685, 0.82262], [5.267065, 7.055855, 1.533271], [5.267004, 4.740811, 2.385587], [3.51016, 6.307383, 3.238532], [5.267219, 0.00957, 3.758361], [3.509594, 1.59203, 12.975297], [3.510019, 7.066245, 11.877654], [5.266809, 0.767735, 11.354159], [5.266865, 6.254244, 10.513047], [3.510044, 0.019223, 9.649158], [3.510183, 5.500197, 8.914284], [5.267222, 7.052623, 8.17941], [3.510402, 0.817602, 7.315522], [3.510458, 6.304111, 6.474409], [5.267248, 0.005601, 5.950914], [5.267673, 5.479817, 4.853271], [5.266947, 3.133728, 14.070207], [-0.003593, 4.693011, 14.590036], [5.267163, 6.259583, 15.442981], [5.267102, 3.944539, 16.295298], [-0.003685, 5.486709, 17.005949], [1.753283, -0.78548, 17.817278], [5.267152, 1.585137, 0.82262], [-0.003635, 3.127307, 1.533271], [-0.003696, 0.812263, 2.385587], [5.26706, 2.378835, 3.238532], [-0.003481, 3.938118, 3.758361], [5.266494, 5.520577, 12.975297], [5.266919, 3.137698, 11.877654], [-0.003891, 4.696283, 11.354159], [-0.003835, 2.325697, 10.513047], [5.266944, 3.947771, 9.649158], [5.267083, 1.571649, 8.914284], [-0.003478, 3.124075, 8.17941], [5.267302, 4.74615, 7.315522], [5.267358, 2.375563, 6.474409], [-0.003452, 3.934149, 5.950914], [-0.003027, 1.551269, 4.853271], [-0.003753, 7.062276, 14.070207], [1.753307, 0.764463, 14.590036], [-0.003537, 2.331036, 15.442981], [-0.003598, 0.015991, 16.295298], [1.753215, 1.558161, 17.005949], [3.510183, 3.143068, 17.817278], [-0.003548, 5.513685, 0.82262], [1.753265, 7.055855, 1.533271], [1.753204, 4.740811, 2.385587], [-0.00364, 6.307383, 3.238532], [1.753419, 0.00957, 3.758361], [-0.004206, 1.59203, 12.975297], [-0.003781, 7.066245, 11.877654], [1.753009, 0.767735, 11.354159], [1.753065, 6.254244, 10.513047], [-0.003756, 0.019223, 9.649158], [-0.003617, 5.500197, 8.914284], [1.753422, 7.052623, 8.17941], [-0.003398, 0.817602, 7.315522], [-0.003342, 6.304111, 6.474409], [1.753448, 0.005601, 5.950914], [1.753873, 5.479817, 4.853271]]}, "relaxed_by_dft_angstrom": {"symbols": ["Co", "Co", "Co", "Co", "Co", "Co", "Co", "Co", "Co", "Co", "Co", "Co", "Co", "Co", "Co", "Co", "Co", "Co", "Co", "Co", "Co", "Co", "Co", "Co", "Co", "Co", "Co", "Co", "Co", "Co", "Co", "Co", "Co", "Co", "Co", "Co", "Co", "Co", "Co", "Co", "Co", "Co", "Co", "Co", "Co", "Co", "Co", "Co", "Co", "Co", "Co", "Co", "Co", "Co", "Co", "Co", "Co", "Co", "Co", "Co", "Co", "Co", "Co", "Co", "Co", "Co", "Co", "Co", "Co", "Co", "Co", "Co", "Co", "Co", "Co", "Co", "Co", "Co", "Co", "Co", "Co", "Co", "Co", "Co", "Co", "Co", "Co", "Co"], "cell": [[7.0276, 0.0, 0.0], [0.0, 7.857096, 0.0], [-1.7569, -0.78571, 17.805987]], "positions": [[1.753403, 3.126752, 14.063715], [3.510309, 4.68473, 14.605615], [1.753304, 6.254845, 15.459917], [1.75337, 3.94184, 16.287407], [3.510266, 5.491234, 17.007361], [5.267083, -0.78548, 17.817278], [1.753201, 1.580612, 0.821207], [3.510097, 3.130007, 1.541161], [3.510163, 0.817001, 2.368651], [1.753158, 2.387116, 3.222953], [3.510063, 3.945094, 3.764853], [1.753025, 5.52484, 12.976732], [1.752983, 3.131037, 11.879602], [3.509924, 4.687573, 11.351225], [3.509956, 2.321942, 10.498071], [1.753191, 3.946679, 9.653115], [1.753283, 1.571649, 8.914284], [3.510276, 3.125167, 8.175454], [1.753511, 4.749904, 7.330497], [1.753543, 2.384273, 6.477343], [3.510484, 3.940809, 5.948966], [3.510442, 1.547006, 4.851836], [3.510303, 7.0553, 14.063715], [5.267209, 0.756182, 14.605615], [3.510204, 2.326297, 15.459917], [3.51027, 0.013292, 16.287407], [5.267166, 1.562686, 17.007361], [-0.003617, 3.143068, 17.817278], [3.510101, 5.50916, 0.821207], [5.266997, 7.058555, 1.541161], [5.267063, 4.745549, 2.368651], [3.510058, 6.315664, 3.222953], [5.266963, 0.016546, 3.764853], [3.509925, 1.596292, 12.976732], [3.509883, 7.059585, 11.879602], [5.266824, 0.759025, 11.351225], [5.266856, 6.25049, 10.498071], [3.510091, 0.018131, 9.653115], [3.510183, 5.500197, 8.914284], [5.267176, 7.053715, 8.175454], [3.510411, 0.821356, 7.330497], [3.510443, 6.312821, 6.477343], [5.267384, 0.012261, 5.948966], [5.267342, 5.475554, 4.851836], [5.267203, 3.126752, 14.063715], [-0.003491, 4.68473, 14.605615], [5.267104, 6.254845, 15.459917], [5.26717, 3.94184, 16.287407], [-0.003534, 5.491234, 17.007361], [1.753283, -0.78548, 17.817278], [5.267001, 1.580612, 0.821207], [-0.003703, 3.130007, 1.541161], [-0.003637, 0.817001, 2.368651], [5.266958, 2.387116, 3.222953], [-0.003737, 3.945094, 3.764853], [5.266825, 5.52484, 12.976732], [5.266783, 3.131037, 11.879602], [-0.003876, 4.687573, 11.351225], [-0.003844, 2.321942, 10.498071], [5.266991, 3.946679, 9.653115], [5.267083, 1.571649, 8.914284], [-0.003524, 3.125167, 8.175454], [5.267311, 4.749904, 7.330497], [5.267343, 2.384273, 6.477343], [-0.003316, 3.940809, 5.948966], [-0.003358, 1.547006, 4.851836], [-0.003497, 7.0553, 14.063715], [1.753409, 0.756182, 14.605615], [-0.003596, 2.326297, 15.459917], [-0.00353, 0.013292, 16.287407], [1.753366, 1.562686, 17.007361], [3.510183, 3.143068, 17.817278], [-0.003699, 5.50916, 0.821207], [1.753197, 7.058555, 1.541161], [1.753263, 4.745549, 2.368651], [-0.003742, 6.315664, 3.222953], [1.753163, 0.016546, 3.764853], [-0.003875, 1.596292, 12.976732], [-0.003917, 7.059585, 11.879602], [1.753024, 0.759025, 11.351225], [1.753056, 6.25049, 10.498071], [-0.003709, 0.018131, 9.653115], [-0.003617, 5.500197, 8.914284], [1.753376, 7.053715, 8.175454], [-0.003389, 0.821356, 7.330497], [-0.003357, 6.312821, 6.477343], [1.753584, 0.012261, 5.948966], [1.753542, 5.475554, 4.851836]]}}, {"cell": "Σ5(210) tilt boundary with one Pb", "site": "in place of one Co, 0.0 Å from site 3, 12 neighbours at 2.70 Å and the next at 3.51", "energy_from_the_grain_eV": -1.483, "dft_version": "0.2.0", "k_mesh": [5, 4, 2], "energy_eV": -458354.4387072694, "stress_GPa": [[-0.6643, -0.0103, 0.0093], [-0.0103, 1.0556, -0.0191], [0.0093, -0.0191, -2.72]], "total_site_moment_bohr_magnetons": 168.6, "start_made_by": "relaxation in the learned potential PET-OMat", "start_angstrom": {"symbols": ["Co", "Co", "Co", "Co", "Co", "Co", "Co", "Co", "Co", "Co", "Co", "Co", "Co", "Co", "Co", "Co", "Co", "Co", "Co", "Co", "Co", "Co", "Co", "Co", "Co", "Co", "Co", "Co", "Co", "Co", "Co", "Co", "Co", "Co", "Co", "Co", "Co", "Co", "Co", "Co", "Co", "Co", "Co", "Co", "Co", "Co", "Co", "Co", "Co", "Co", "Co", "Co", "Co", "Co", "Co", "Co", "Co", "Co", "Co", "Co", "Co", "Co", "Co", "Co", "Co", "Co", "Co", "Co", "Co", "Co", "Co", "Co", "Co", "Co", "Co", "Co", "Co", "Pb", "Co", "Co", "Co", "Co", "Co", "Co", "Co", "Co", "Co", "Co"], "cell": [[7.0276, 0.0, 0.0], [0.0, 7.857096, 0.0], [-1.7569, -0.78571, 17.805987]], "positions": [[1.850703, 3.1768, 14.093758], [3.510294, 4.709118, 14.706868], [1.757001, 6.241928, 15.501815], [1.75287, 3.936105, 16.345519], [3.510264, 5.483675, 17.065725], [5.279203, -0.795581, 17.853871], [1.752976, 1.578269, 0.852843], [3.509137, 3.134343, 1.583468], [3.508989, 0.827275, 2.38744], [1.752861, 2.400425, 3.249637], [3.510449, 3.963943, 3.775315], [1.786372, 5.504372, 12.980915], [1.848297, 3.181992, 11.862206], [3.509124, 4.71678, 11.258925], [3.510164, 2.334053, 10.416816], [1.753282, 3.948151, 9.610166], [1.753107, 1.58202, 8.846606], [3.51039, 3.133224, 8.128586], [1.747974, 4.761204, 7.308982], [1.753098, 2.404239, 6.425495], [3.510377, 3.968716, 5.94025], [3.509101, 1.555631, 4.844436], [3.510564, 7.04364, 14.073046], [5.178607, 0.737792, 14.788867], [3.510211, 2.332616, 15.556235], [3.510277, -0.011831, 16.346564], [5.267418, 1.559964, 17.079206], [-0.003627, 3.141397, 17.870034], [3.50685, 5.511024, 0.859923], [5.266695, 7.064623, 1.567286], [5.265704, 4.761585, 2.397227], [3.511006, 6.332675, 3.251643], [5.266483, 0.033601, 3.770749], [3.508955, 1.55754, 12.97785], [3.509971, 7.056323, 11.878578], [5.183553, 0.749076, 11.169967], [5.262606, 6.245132, 10.469765], [3.509984, 0.003432, 9.602245], [3.51019, 5.505333, 8.864152], [5.28334, 7.051122, 8.150972], [3.510389, 0.830036, 7.298566], [3.510079, 6.331833, 6.455929], [5.27021, 0.025427, 5.943051], [5.26809, 5.493635, 4.853406], [5.170321, 3.176563, 14.093445], [-0.003815, 4.646321, 14.62431], [5.263434, 6.242199, 15.502184], [5.267508, 3.93609, 16.345189], [-0.00373, 5.483233, 17.032711], [1.740887, -0.795489, 17.85347], [5.266888, 1.577144, 0.863085], [-0.003045, 3.133598, 1.581513], [-0.002474, 0.827282, 2.38818], [5.266967, 2.4023, 3.255371], [-0.003947, 3.96597, 3.769417], [5.233118, 5.503906, 12.981207], [5.171794, 3.182689, 11.861937], [-0.004108, 4.65412, 11.344156], [-0.004258, 2.375808, 10.373122], [5.266885, 3.948571, 9.610168], [5.267143, 1.58212, 8.846825], [-0.003797, 3.134793, 8.130608], [5.272731, 4.761001, 7.30859], [5.266666, 2.404133, 6.423514], [-0.002853, 3.96148, 5.93121], [-0.001882, 1.554346, 4.846076], [-0.003392, 6.936064, 14.09844], [1.841945, 0.737726, 14.790086], [-0.003515, 2.374374, 15.599358], [-0.003445, 0.009547, 16.300851], [1.753295, 1.560515, 17.080391], [3.509987, 3.14326, 17.876849], [-0.000766, 5.510628, 0.860564], [1.753097, 7.059528, 1.564507], [1.754434, 4.761881, 2.403774], [-0.004993, 6.334108, 3.251353], [1.753867, 0.030376, 3.770321], [-0.002907, 1.554751, 12.98327], [-0.003267, 6.944557, 11.855641], [1.835827, 0.7491, 11.168839], [1.757423, 6.245157, 10.46877], [-0.003871, 0.023956, 9.649725], [-0.003702, 5.499866, 8.905127], [1.737274, 7.051435, 8.150823], [-0.003609, 0.833384, 7.308012], [-0.003921, 6.324835, 6.463204], [1.75108, 0.025439, 5.943076], [1.752991, 5.494126, 4.854036]]}, "relaxed_by_dft_angstrom": {"symbols": ["Co", "Co", "Co", "Co", "Co", "Co", "Co", "Co", "Co", "Co", "Co", "Co", "Co", "Co", "Co", "Co", "Co", "Co", "Co", "Co", "Co", "Co", "Co", "Co", "Co", "Co", "Co", "Co", "Co", "Co", "Co", "Co", "Co", "Co", "Co", "Co", "Co", "Co", "Co", "Co", "Co", "Co", "Co", "Co", "Co", "Co", "Co", "Co", "Co", "Co", "Co", "Co", "Co", "Co", "Co", "Co", "Co", "Co", "Co", "Co", "Co", "Co", "Co", "Co", "Co", "Co", "Co", "Co", "Co", "Co", "Co", "Co", "Co", "Co", "Co", "Co", "Co", "Pb", "Co", "Co", "Co", "Co", "Co", "Co", "Co", "Co", "Co", "Co"], "cell": [[7.0276, 0.0, 0.0], [0.0, 7.857096, 0.0], [-1.7569, -0.78571, 17.805987]], "positions": [[1.862671, 3.163966, 14.098642], [3.51036, 4.719074, 14.709409], [1.749084, 6.233178, 15.498648], [1.75171, 3.932034, 16.344169], [3.509975, 5.479685, 17.058228], [5.272827, -0.795802, 17.857713], [1.753378, 1.582919, 0.858939], [3.508006, 3.136101, 1.578194], [3.509656, 0.828231, 2.395646], [1.753266, 2.403503, 3.26011], [3.509995, 3.961678, 3.770701], [1.790662, 5.49423, 12.982797], [1.860165, 3.174511, 11.860488], [3.509861, 4.730621, 11.254275], [3.509946, 2.341225, 10.400809], [1.751199, 3.943051, 9.609844], [1.755809, 1.579844, 8.84537], [3.510141, 3.135595, 8.123898], [1.752362, 4.76251, 7.306343], [1.754083, 2.407267, 6.425413], [3.509539, 3.966762, 5.934025], [3.509281, 1.551355, 4.843136], [3.510504, 7.047122, 14.077686], [5.198739, 0.731179, 14.786038], [3.510217, 2.337062, 15.569198], [3.510011, -0.015411, 16.354698], [5.265765, 1.555158, 17.080229], [-0.003667, 3.142501, 17.875729], [3.508554, 5.51272, 0.862166], [5.266792, 7.063295, 1.570184], [5.267552, 4.76531, 2.406915], [3.511427, 6.333824, 3.263277], [5.267402, 0.032555, 3.770518], [3.510131, 1.567523, 12.980074], [3.509851, 7.061676, 11.876674], [5.198959, 0.745633, 11.166143], [5.270371, 6.236584, 10.474205], [3.510168, 0.00243, 9.592047], [3.510037, 5.500106, 8.872301], [5.274109, 7.050939, 8.149309], [3.510033, 0.833473, 7.292863], [3.509722, 6.332296, 6.439919], [5.271982, 0.027717, 5.943721], [5.268981, 5.490522, 4.853522], [5.157365, 3.164278, 14.098258], [-0.003729, 4.66226, 14.639409], [5.271363, 6.233019, 15.499031], [5.268751, 3.931782, 16.344168], [-0.003408, 5.481264, 17.042027], [1.747459, -0.795797, 17.857611], [5.266714, 1.583058, 0.863008], [-0.001629, 3.136598, 1.57846], [-0.003536, 0.829152, 2.395808], [5.266691, 2.403741, 3.262299], [-0.003486, 3.959855, 3.772275], [5.229616, 5.494139, 12.982381], [5.159855, 3.174707, 11.860012], [-0.003526, 4.67098, 11.330379], [-0.003786, 2.363426, 10.399849], [5.268732, 3.943222, 9.609557], [5.264563, 1.579981, 8.844396], [-0.003637, 3.134277, 8.128348], [5.267879, 4.762426, 7.305297], [5.266828, 2.407218, 6.424259], [-0.003036, 3.966844, 5.936029], [-0.002415, 1.554769, 4.843647], [-0.003695, 6.969732, 14.098726], [1.822115, 0.731123, 14.784944], [-0.003799, 2.359222, 15.56593], [-0.003492, -0.00283, 16.330795], [1.754231, 1.555412, 17.079677], [3.510102, 3.144579, 17.880506], [-0.002044, 5.512652, 0.86158], [1.753332, 7.059185, 1.567422], [1.752769, 4.76352, 2.405741], [-0.005194, 6.333597, 3.260156], [1.752514, 0.030525, 3.768467], [-0.00407, 1.569329, 12.982406], [-0.003722, 6.979236, 11.851668], [1.820923, 0.745283, 11.166761], [1.749456, 6.236729, 10.474018], [-0.003774, 0.014955, 9.616115], [-0.003681, 5.49856, 8.894072], [1.746306, 7.051344, 8.148663], [-0.003089, 0.838091, 7.300772], [-0.002848, 6.328867, 6.454607], [1.748674, 0.028789, 5.941983], [1.751594, 5.490596, 4.85248]]}}, {"cell": "Σ5(210) tilt boundary with one Pb", "site": "in place of one Co, 0.4 Å from site 2, 12 neighbours at 2.57–3.02 Å and the next at 3.23", "energy_from_the_grain_eV": -1.085, "dft_version": "0.2.0", "k_mesh": [5, 4, 2], "energy_eV": -458354.05802416836, "stress_GPa": [[-0.6526, -0.0122, 0.01], [-0.0122, 0.7284, -0.283], [0.01, -0.283, -2.4604]], "total_site_moment_bohr_magnetons": 168.75, "start_made_by": "relaxation in the learned potential PET-OMat", "start_angstrom": {"symbols": ["Co", "Co", "Co", "Co", "Co", "Co", "Co", "Co", "Co", "Co", "Co", "Co", "Co", "Co", "Co", "Co", "Co", "Co", "Co", "Co", "Co", "Co", "Co", "Co", "Co", "Co", "Co", "Co", "Co", "Co", "Co", "Co", "Co", "Co", "Co", "Co", "Co", "Co", "Co", "Co", "Co", "Co", "Co", "Co", "Co", "Co", "Co", "Co", "Co", "Co", "Co", "Co", "Co", "Co", "Co", "Co", "Co", "Pb", "Co", "Co", "Co", "Co", "Co", "Co", "Co", "Co", "Co", "Co", "Co", "Co", "Co", "Co", "Co", "Co", "Co", "Co", "Co", "Co", "Co", "Co", "Co", "Co", "Co", "Co", "Co", "Co", "Co", "Co"], "cell": [[7.0276, 0.0, 0.0], [0.0, 7.857096, 0.0], [-1.7569, -0.78571, 17.805987]], "positions": [[1.775583, 3.13516, 14.094489], [3.509568, 4.6732, 14.779695], [1.753308, 6.264719, 15.532489], [1.743681, 3.932281, 16.33749], [3.509072, 5.495905, 17.072901], [5.270111, -0.780635, 17.856813], [1.752715, 1.583468, 0.840434], [3.509951, 3.132658, 1.550246], [3.509004, 0.831566, 2.38449], [1.753299, 2.402747, 3.234878], [3.509922, 3.965091, 3.748082], [1.993567, 5.572446, 13.106787], [1.966435, 3.030093, 11.908337], [3.508637, 4.72524, 11.217392], [3.510023, 2.284099, 10.351451], [1.79247, 3.917153, 9.604769], [1.736483, 1.561594, 8.863545], [3.510953, 3.126405, 8.126199], [1.763538, 4.746151, 7.293607], [1.74985, 2.387886, 6.443621], [3.511062, 3.936604, 5.913455], [3.509071, 1.553524, 4.842519], [3.510662, 7.114184, 14.134031], [5.313297, 0.753986, 14.634605], [3.509476, 2.300271, 15.484193], [3.509743, 0.01381, 16.342404], [5.274283, 1.557479, 17.030864], [-0.004769, 3.138989, 17.847135], [3.50886, 5.51373, 0.853106], [5.264944, 7.06946, 1.570414], [5.270429, 4.757832, 2.374614], [3.51004, 6.33294, 3.253155], [5.269468, 0.036792, 3.764027], [3.511877, 1.504142, 12.996194], [3.51183, 7.078556, 11.890438], [5.229211, 0.763086, 11.281617], [5.234056, 6.317828, 10.430338], [3.51032, -0.015382, 9.612485], [3.510449, 5.498894, 8.850769], [5.264022, 7.043131, 8.129315], [3.51046, 0.820336, 7.302709], [3.510093, 6.317095, 6.413628], [5.270159, 0.020674, 5.93052], [5.277444, 5.479194, 4.838358], [5.244043, 3.133744, 14.093818], [-0.003737, 4.691238, 14.705574], [5.266348, 6.263998, 15.533741], [5.275961, 3.931641, 16.33495], [-0.003315, 5.491617, 17.050392], [1.749139, -0.780154, 17.856748], [5.266439, 1.58858, 0.850275], [-0.004587, 3.135955, 1.555591], [-0.0032, 0.832873, 2.382161], [5.265933, 2.403853, 3.240195], [-0.004009, 3.957507, 3.765953], [5.026678, 5.569728, 13.107922], [5.05497, 3.031685, 11.906805], [-0.00274, 4.664852, 11.651234], [-0.00333, 2.233801, 10.500854], [5.228928, 3.917887, 9.605043], [5.284595, 1.562011, 8.863104], [-0.003149, 3.122473, 8.171354], [5.257871, 4.746405, 7.293399], [5.270672, 2.38719, 6.44163], [-0.00296, 3.938049, 5.943109], [-0.001835, 1.558196, 4.840665], [-0.004539, 6.995006, 14.079712], [1.705865, 0.753641, 14.63118], [-0.003957, 2.335406, 15.482911], [-0.004226, 0.00754, 16.302781], [1.745165, 1.556505, 17.028433], [3.510084, 3.136567, 17.83714], [-0.00345, 5.51481, 0.847891], [1.754252, 7.06401, 1.566292], [1.749181, 4.758191, 2.379488], [-0.004574, 6.330009, 3.235036], [1.75028, 0.034301, 3.762505], [-0.004891, 1.634198, 12.98593], [-0.003629, 7.294733, 11.910041], [1.791045, 0.761914, 11.28452], [1.787051, 6.31898, 10.430447], [-0.003056, 0.005315, 9.594526], [-0.002682, 5.508425, 8.805496], [1.757232, 7.043328, 8.128113], [-0.003095, 0.820964, 7.298087], [-0.003079, 6.313558, 6.455488], [1.751823, 0.021338, 5.929392], [1.743665, 5.479196, 4.83969]]}, "relaxed_by_dft_angstrom": {"symbols": ["Co", "Co", "Co", "Co", "Co", "Co", "Co", "Co", "Co", "Co", "Co", "Co", "Co", "Co", "Co", "Co", "Co", "Co", "Co", "Co", "Co", "Co", "Co", "Co", "Co", "Co", "Co", "Co", "Co", "Co", "Co", "Co", "Co", "Co", "Co", "Co", "Co", "Co", "Co", "Co", "Co", "Co", "Co", "Co", "Co", "Co", "Co", "Co", "Co", "Co", "Co", "Co", "Co", "Co", "Co", "Co", "Co", "Pb", "Co", "Co", "Co", "Co", "Co", "Co", "Co", "Co", "Co", "Co", "Co", "Co", "Co", "Co", "Co", "Co", "Co", "Co", "Co", "Co", "Co", "Co", "Co", "Co", "Co", "Co", "Co", "Co", "Co", "Co"], "cell": [[7.0276, 0.0, 0.0], [0.0, 7.857096, 0.0], [-1.7569, -0.78571, 17.805987]], "positions": [[1.75773, 3.156879, 14.094346], [3.510139, 4.68849, 14.764676], [1.756065, 6.278099, 15.520203], [1.746997, 3.944328, 16.338276], [3.509849, 5.501902, 17.065956], [5.268745, -0.772465, 17.857469], [1.753055, 1.592888, 0.842779], [3.509687, 3.139717, 1.549706], [3.508373, 0.837801, 2.388401], [1.754937, 2.407141, 3.242322], [3.509895, 3.965785, 3.747968], [1.999305, 5.590962, 13.0937], [2.017385, 3.029872, 11.907524], [3.509706, 4.735335, 11.224669], [3.510024, 2.252681, 10.33118], [1.780629, 3.901238, 9.603325], [1.737144, 1.538896, 8.859886], [3.510511, 3.117617, 8.114851], [1.76273, 4.74204, 7.285676], [1.752085, 2.381936, 6.4462], [3.509921, 3.940359, 5.911646], [3.508621, 1.545566, 4.837734], [3.510671, 7.126846, 14.143033], [5.311226, 0.77385, 14.635458], [3.509881, 2.324082, 15.471302], [3.510358, 0.03156, 16.346331], [5.269734, 1.567057, 17.033867], [-0.003965, 3.15093, 17.850992], [3.508904, 5.523918, 0.853466], [5.266058, 7.073669, 1.567327], [5.269366, 4.763987, 2.381538], [3.510776, 6.338818, 3.2578], [5.270461, 0.040084, 3.761735], [3.510675, 1.487676, 13.013428], [3.510128, 7.08669, 11.883933], [5.226797, 0.755311, 11.274383], [5.247014, 6.285917, 10.438034], [3.510161, -0.039231, 9.60086], [3.510241, 5.478487, 8.848209], [5.258584, 7.0315, 8.125284], [3.510377, 0.812623, 7.300189], [3.510435, 6.3143, 6.416614], [5.27492, 0.012876, 5.928423], [5.280395, 5.476488, 4.837187], [5.262602, 3.156523, 14.094026], [-0.003601, 4.701809, 14.72386], [5.264189, 6.277647, 15.520352], [5.273221, 3.943909, 16.336913], [-0.003519, 5.502911, 17.05237], [1.751524, -0.772559, 17.857344], [5.267223, 1.5957, 0.85504], [-0.003516, 3.141838, 1.554183], [-0.001972, 0.839404, 2.387883], [5.264964, 2.408169, 3.244766], [-0.003774, 3.959589, 3.761687], [5.020065, 5.589805, 13.093167], [5.002716, 3.030633, 11.907066], [-0.003415, 4.606201, 11.707048], [-0.003671, 2.229501, 10.490099], [5.239503, 3.901362, 9.603342], [5.283173, 1.539056, 8.859372], [-0.003793, 3.112714, 8.159848], [5.258111, 4.741856, 7.285038], [5.269012, 2.381654, 6.44369], [-0.002783, 3.936448, 5.93944], [-0.001831, 1.563452, 4.840348], [-0.004268, 7.019987, 14.08432], [1.708807, 0.773452, 14.633396], [-0.003521, 2.346847, 15.49801], [-0.003763, 0.015978, 16.313579], [1.750572, 1.566024, 17.031709], [3.510283, 3.14385, 17.839241], [-0.002645, 5.524419, 0.849458], [1.754101, 7.071406, 1.565401], [1.7507, 4.765687, 2.386561], [-0.004401, 6.336351, 3.24309], [1.74974, 0.036714, 3.762034], [-0.00479, 1.635945, 12.975642], [-0.004261, 7.25297, 11.901506], [1.793144, 0.755071, 11.27542], [1.773202, 6.286309, 10.438118], [-0.003704, -0.015454, 9.594929], [-0.003566, 5.487825, 8.825503], [1.761903, 7.031526, 8.125231], [-0.003535, 0.81063, 7.298392], [-0.003298, 6.307636, 6.455158], [1.745751, 0.01315, 5.928918], [1.740229, 5.476999, 4.83784]]}}, {"cell": "clean Σ5(310) tilt boundary", "dft_version": "0.2.0", "k_mesh": [5, 4, 2], "energy_eV": -492618.604804432, "stress_GPa": [[0.0488, 0.0481, -0.0132], [0.0481, 1.1617, 0.0395], [-0.0132, 0.0395, 0.5342]], "total_site_moment_bohr_magnetons": 187.54, "start_made_by": "relaxation in the learned potential PET-OMat", "start_angstrom": {"symbols": ["Co", "Co", "Co", "Co", "Co", "Co", "Co", "Co", "Co", "Co", "Co", "Co", "Co", "Co", "Co", "Co", "Co", "Co", "Co", "Co", "Co", "Co", "Co", "Co", "Co", "Co", "Co", "Co", "Co", "Co", "Co", "Co", "Co", "Co", "Co", "Co", "Co", "Co", "Co", "Co", "Co", "Co", "Co", "Co", "Co", "Co", "Co", "Co", "Co", "Co", "Co", "Co", "Co", "Co", "Co", "Co", "Co", "Co", "Co", "Co", "Co", "Co", "Co", "Co", "Co", "Co", "Co", "Co", "Co", "Co", "Co", "Co", "Co", "Co", "Co", "Co", "Co", "Co", "Co", "Co", "Co", "Co", "Co", "Co", "Co", "Co", "Co", "Co", "Co", "Co", "Co", "Co", "Co", "Co", "Co", "Co"], "cell": [[3.5138, 5.555806, 0.0], [-7.0276, 5.555806, 0.0], [0.0, 1.111161, 18.178242]], "positions": [[-2.636704, 10.810594, 14.196378], [-0.879789, 6.961, 14.578898], [-2.636742, 8.63243, 15.111154], [-4.393464, 4.709042, 15.663759], [-6.150515, 6.427801, 16.287619], [-0.879741, 8.071929, 16.793511], [-2.636578, 9.732866, 17.362056], [-4.393451, 5.840292, 17.896879], [-2.637217, 6.413641, 0.308053], [-0.88029, 8.076872, 0.842876], [-2.637127, 9.737809, 1.411421], [-0.880153, 5.826131, 1.917313], [-2.637203, 7.544891, 2.541173], [-0.880126, 9.177308, 3.093778], [-6.150879, 5.292933, 3.626034], [-0.880163, 6.999144, 4.008554], [-2.636998, 7.456499, 13.091003], [-0.879883, 9.191153, 13.092301], [-2.636728, 10.813626, 11.986656], [-0.880039, 6.962441, 11.600728], [-2.63668, 8.631593, 11.071899], [-4.393859, 4.705992, 10.527777], [-2.637061, 6.431985, 9.886999], [-0.880114, 8.075699, 9.394376], [-2.636754, 9.734039, 8.810556], [-4.393606, 5.821948, 8.317933], [-2.636809, 7.547941, 7.677155], [-0.880188, 9.178145, 7.133033], [-6.150629, 5.291491, 6.604204], [-0.88014, 6.996112, 6.218275], [-2.636985, 8.618585, 5.112631], [-4.39367, 4.797433, 5.113929], [0.877096, 5.254789, 14.196378], [-4.393589, 6.961, 14.578898], [0.877058, 3.076624, 15.111154], [-4.393464, 10.264847, 15.663759], [0.877085, 6.427801, 16.287619], [-4.393541, 8.071929, 16.793511], [0.877222, 4.177061, 17.362056], [2.634149, 5.840292, 17.896879], [-6.151017, 6.413641, 0.308053], [-4.39409, 8.076872, 0.842876], [0.876673, 4.182003, 1.411421], [-4.393953, 5.826131, 1.917313], [0.876597, 1.989085, 2.541173], [-4.393926, 9.177308, 3.093778], [0.876721, 5.292933, 3.626034], [-4.393963, 6.999144, 4.008554], [-6.150798, 7.456499, 13.091003], [-4.393683, 9.191153, 13.092301], [0.877072, 5.257821, 11.986656], [-4.393839, 6.962441, 11.600728], [0.87712, 3.075787, 11.071899], [-4.393859, 10.261798, 10.527777], [-6.150861, 6.431985, 9.886999], [-4.393914, 8.075699, 9.394376], [0.877046, 4.178233, 8.810556], [2.633994, 5.821948, 8.317933], [0.876991, 1.992135, 7.677155], [-4.393988, 9.178145, 7.133033], [0.876971, 5.291491, 6.604204], [-4.39394, 6.996112, 6.218275], [0.876815, 3.062779, 5.112631], [2.63393, 4.797433, 5.113929], [-2.636704, 5.254789, 14.196378], [2.634011, 6.961, 14.578898], [-2.636742, 3.076624, 15.111154], [-0.879664, 4.709042, 15.663759], [-2.636715, 6.427801, 16.287619], [-0.879741, 2.516124, 16.793511], [-2.636578, 4.177061, 17.362056], [-0.879651, 5.840292, 17.896879], [0.876583, 6.413641, 0.308053], [-0.88029, 2.521066, 0.842876], [-2.637127, 4.182003, 1.411421], [2.633647, 5.826131, 1.917313], [0.876597, 7.544891, 2.541173], [-0.880126, 3.621503, 3.093778], [-2.637079, 5.292933, 3.626034], [-0.880163, 1.443338, 4.008554], [0.876802, 7.456499, 13.091003], [-0.879883, 3.635347, 13.092301], [-2.636728, 5.257821, 11.986656], [2.633761, 6.962441, 11.600728], [-2.63668, 3.075787, 11.071899], [-0.880059, 4.705992, 10.527777], [0.876739, 6.431985, 9.886999], [-0.880114, 2.519893, 9.394376], [-2.636754, 4.178233, 8.810556], [-0.879806, 5.821948, 8.317933], [0.876991, 7.547941, 7.677155], [-0.880188, 3.62234, 7.133033], [-2.636829, 5.291491, 6.604204], [-0.88014, 1.440306, 6.218275], [-2.636985, 3.062779, 5.112631], [-0.87987, 4.797433, 5.113929]]}, "relaxed_by_dft_angstrom": {"symbols": ["Co", "Co", "Co", "Co", "Co", "Co", "Co", "Co", "Co", "Co", "Co", "Co", "Co", "Co", "Co", "Co", "Co", "Co", "Co", "Co", "Co", "Co", "Co", "Co", "Co", "Co", "Co", "Co", "Co", "Co", "Co", "Co", "Co", "Co", "Co", "Co", "Co", "Co", "Co", "Co", "Co", "Co", "Co", "Co", "Co", "Co", "Co", "Co", "Co", "Co", "Co", "Co", "Co", "Co", "Co", "Co", "Co", "Co", "Co", "Co", "Co", "Co", "Co", "Co", "Co", "Co", "Co", "Co", "Co", "Co", "Co", "Co", "Co", "Co", "Co", "Co", "Co", "Co", "Co", "Co", "Co", "Co", "Co", "Co", "Co", "Co", "Co", "Co", "Co", "Co", "Co", "Co", "Co", "Co", "Co", "Co"], "cell": [[3.5138, 5.555806, 0.0], [-7.0276, 5.555806, 0.0], [0.0, 1.111161, 18.178242]], "positions": [[-2.636446, 10.809522, 14.195969], [-0.879503, 6.940236, 14.581838], [-2.636291, 8.62345, 15.123669], [-4.393398, 4.700156, 15.673595], [-6.150312, 6.422511, 16.290955], [-0.879608, 8.066246, 16.784538], [-2.636683, 9.733011, 17.356532], [-4.393758, 5.841734, 17.901857], [-2.63691, 6.412199, 0.303075], [-0.880185, 8.076727, 0.8484], [-2.63726, 9.743492, 1.420394], [-0.880355, 5.831422, 1.913977], [-2.63727, 7.553777, 2.531337], [-0.880577, 9.186288, 3.081263], [-6.151165, 5.313697, 3.623094], [-0.880422, 7.000217, 4.008963], [-2.636435, 7.434305, 13.09108], [-0.879287, 9.23445, 13.08801], [-2.636367, 10.818494, 11.985196], [-0.879501, 6.948737, 11.59576], [-2.636293, 8.628003, 11.05985], [-4.393476, 4.69969, 10.51775], [-2.636699, 6.430099, 9.886192], [-0.87992, 8.073597, 9.393431], [-2.636948, 9.736141, 8.811501], [-4.393969, 5.823833, 8.31874], [-2.637192, 7.554242, 7.687182], [-0.880575, 9.181736, 7.145081], [-6.151167, 5.305195, 6.609172], [-0.8805, 6.991244, 6.219736], [-2.637581, 8.575288, 5.116922], [-4.394232, 4.819628, 5.113852], [0.877354, 5.253716, 14.195969], [-4.393303, 6.940236, 14.581838], [0.877509, 3.067644, 15.123669], [-4.393398, 10.255962, 15.673595], [0.877288, 6.422511, 16.290955], [-4.393408, 8.066246, 16.784538], [0.877117, 4.177205, 17.356532], [2.633842, 5.841734, 17.901857], [-6.15071, 6.412199, 0.303075], [-4.393985, 8.076727, 0.8484], [0.87654, 4.187686, 1.420394], [-4.394155, 5.831422, 1.913977], [0.87653, 1.997971, 2.531337], [-4.394377, 9.186288, 3.081263], [0.876435, 5.313697, 3.623094], [-4.394222, 7.000217, 4.008963], [-6.150235, 7.434305, 13.09108], [-4.393087, 9.23445, 13.08801], [0.877433, 5.262688, 11.985196], [-4.393301, 6.948737, 11.59576], [0.877507, 3.072197, 11.05985], [-4.393476, 10.255496, 10.51775], [-6.150499, 6.430099, 9.886192], [-4.39372, 8.073597, 9.393431], [0.876852, 4.180335, 8.811501], [2.633631, 5.823833, 8.31874], [0.876608, 1.998436, 7.687182], [-4.394375, 9.181736, 7.145081], [0.876433, 5.305195, 6.609172], [-4.3943, 6.991244, 6.219736], [0.876219, 3.019482, 5.116922], [2.633368, 4.819628, 5.113852], [-2.636446, 5.253716, 14.195969], [2.634297, 6.940236, 14.581838], [-2.636291, 3.067644, 15.123669], [-0.879598, 4.700156, 15.673595], [-2.636512, 6.422511, 16.290955], [-0.879608, 2.51044, 16.784538], [-2.636683, 4.177205, 17.356532], [-0.879958, 5.841734, 17.901857], [0.87689, 6.412199, 0.303075], [-0.880185, 2.520921, 0.8484], [-2.63726, 4.187686, 1.420394], [2.633445, 5.831422, 1.913977], [0.87653, 7.553777, 2.531337], [-0.880577, 3.630482, 3.081263], [-2.637365, 5.313697, 3.623094], [-0.880422, 1.444411, 4.008963], [0.877365, 7.434305, 13.09108], [-0.879287, 3.678644, 13.08801], [-2.636367, 5.262688, 11.985196], [2.634299, 6.948737, 11.59576], [-2.636293, 3.072197, 11.05985], [-0.879676, 4.69969, 10.51775], [0.877101, 6.430099, 9.886192], [-0.87992, 2.517791, 9.393431], [-2.636948, 4.180335, 8.811501], [-0.880169, 5.823833, 8.31874], [0.876608, 7.554242, 7.687182], [-0.880575, 3.62593, 7.145081], [-2.637367, 5.305195, 6.609172], [-0.8805, 1.435438, 6.219736], [-2.637581, 3.019482, 5.116922], [-0.880432, 4.819628, 5.113852]]}}, {"cell": "Σ5(310) tilt boundary with one Pb", "site": "in place of one Co, 0.1 Å from site 2, 14 neighbours at 2.66–2.87 Å and the next at 3.52", "energy_from_the_grain_eV": -1.489, "dft_version": "0.2.0", "k_mesh": [5, 4, 2], "energy_eV": -499406.66441628285, "stress_GPa": [[-1.9674, 0.0759, -0.0235], [0.0759, -1.1001, -0.0232], [-0.0235, -0.0232, -1.587]], "total_site_moment_bohr_magnetons": 184.73, "start_made_by": "relaxation in the learned potential PET-OMat", "start_angstrom": {"symbols": ["Co", "Co", "Co", "Co", "Co", "Co", "Co", "Co", "Co", "Co", "Co", "Co", "Co", "Co", "Co", "Co", "Co", "Co", "Co", "Co", "Co", "Co", "Co", "Co", "Co", "Co", "Co", "Co", "Co", "Co", "Co", "Co", "Co", "Co", "Co", "Co", "Co", "Co", "Co", "Co", "Co", "Co", "Co", "Co", "Co", "Co", "Co", "Co", "Co", "Co", "Co", "Co", "Co", "Co", "Co", "Co", "Co", "Co", "Co", "Co", "Co", "Co", "Co", "Co", "Co", "Co", "Co", "Co", "Co", "Co", "Co", "Co", "Co", "Co", "Co", "Co", "Co", "Co", "Co", "Co", "Co", "Pb", "Co", "Co", "Co", "Co", "Co", "Co", "Co", "Co", "Co", "Co", "Co", "Co", "Co", "Co"], "cell": [[3.5138, 5.555806, 0.0], [-7.0276, 5.555806, 0.0], [0.0, 1.111161, 18.178242]], "positions": [[-2.610962, 10.782987, 14.210352], [-0.901741, 6.918511, 14.614083], [-2.630248, 8.608248, 15.157591], [-4.417557, 4.699065, 15.748602], [-6.140398, 6.416208, 16.331456], [-0.883309, 8.055628, 16.817748], [-2.636385, 9.724688, 17.406096], [-4.396448, 5.842981, 17.946762], [-2.636028, 6.410718, 0.343578], [-0.879902, 8.076388, 0.876739], [-2.637066, 9.750434, 1.446636], [-0.877433, 5.838339, 1.936296], [-2.636412, 7.565768, 2.549548], [-0.878972, 9.196049, 3.093743], [-6.151413, 5.327112, 3.635893], [-0.877931, 7.012259, 4.010398], [-2.651257, 7.450262, 13.095367], [-0.877854, 9.197298, 13.09191], [-2.611412, 10.791754, 11.982186], [-0.901001, 6.92951, 11.571825], [-2.629891, 8.61367, 11.034795], [-4.417544, 4.699841, 10.454791], [-2.644216, 6.430813, 9.841979], [-0.884242, 8.065605, 9.369531], [-2.635494, 9.7323, 8.771634], [-4.395733, 5.827225, 8.282281], [-2.634817, 7.558661, 7.652535], [-0.878045, 9.185206, 7.124531], [-6.152869, 5.31637, 6.589509], [-0.871166, 7.000513, 6.208352], [-2.63667, 8.585216, 5.112608], [-4.394067, 4.832161, 5.110834], [0.973525, 5.288352, 14.238752], [-4.392659, 6.955032, 14.640811], [0.941885, 3.064518, 15.199869], [-4.354106, 10.258736, 15.732138], [0.879203, 6.419658, 16.334791], [-4.39154, 8.065223, 16.831082], [0.884304, 4.181184, 17.391858], [2.639427, 5.849656, 17.935183], [-6.152679, 6.417618, 0.329493], [-4.393746, 8.082411, 0.87923], [0.878547, 4.194931, 1.442788], [-4.395296, 5.839136, 1.936781], [0.875955, 2.00929, 2.547217], [-4.394, 9.196067, 3.09432], [0.876616, 5.326291, 3.633219], [-4.393891, 7.012998, 4.011155], [-6.10603, 7.353122, 13.094316], [-4.396443, 9.224207, 13.09193], [0.972056, 5.296573, 11.952988], [-4.392117, 6.96464, 11.54423], [0.939666, 3.070429, 10.991731], [-4.353981, 10.258719, 10.47058], [-6.14019, 6.425612, 9.856144], [-4.390394, 8.075446, 9.355699], [0.883839, 4.188384, 8.786504], [2.639532, 5.83413, 8.295937], [0.873661, 2.008465, 7.672554], [-4.39421, 9.190385, 7.12384], [0.878638, 5.316043, 6.594298], [-4.39921, 7.004393, 6.209683], [0.877253, 3.029379, 5.112436], [2.632112, 4.83349, 5.109559], [-2.752972, 5.304257, 14.230682], [2.660298, 6.888419, 14.65598], [-2.705651, 3.050451, 15.191524], [-0.889124, 4.750949, 15.771427], [-2.645008, 6.420399, 16.344711], [-0.875718, 2.52007, 16.798125], [-2.641953, 4.175163, 17.395461], [-0.880127, 5.840061, 17.937669], [0.880944, 6.415256, 0.329623], [-0.878591, 2.522832, 0.868862], [-2.636203, 4.192156, 1.445335], [2.63441, 5.838362, 1.934676], [0.878766, 7.56387, 2.546111], [-0.879004, 3.64018, 3.090712], [-2.635772, 5.326653, 3.635144], [-0.879778, 1.457752, 4.012031], [0.842897, 7.368015, 13.094936], [-0.884011, 3.808457, 13.094963], [-2.749104, 5.313252, 11.959363], [2.659038, 6.898882, 11.528618], [-2.703047, 3.05692, 11.000079], [-0.888787, 4.750635, 10.432999], [0.877979, 6.429062, 9.853513], [-0.876217, 2.529998, 9.389206], [-2.641386, 4.183578, 8.782072], [-0.880649, 5.825189, 8.290341], [0.881151, 7.562242, 7.672598], [-0.878817, 3.632369, 7.133579], [-2.636224, 5.315367, 6.58805], [-0.879776, 1.446973, 6.211996], [-2.636085, 3.030003, 5.111568], [-0.877764, 4.828737, 5.112251]]}, "relaxed_by_dft_angstrom": {"symbols": ["Co", "Co", "Co", "Co", "Co", "Co", "Co", "Co", "Co", "Co", "Co", "Co", "Co", "Co", "Co", "Co", "Co", "Co", "Co", "Co", "Co", "Co", "Co", "Co", "Co", "Co", "Co", "Co", "Co", "Co", "Co", "Co", "Co", "Co", "Co", "Co", "Co", "Co", "Co", "Co", "Co", "Co", "Co", "Co", "Co", "Co", "Co", "Co", "Co", "Co", "Co", "Co", "Co", "Co", "Co", "Co", "Co", "Co", "Co", "Co", "Co", "Co", "Co", "Co", "Co", "Co", "Co", "Co", "Co", "Co", "Co", "Co", "Co", "Co", "Co", "Co", "Co", "Co", "Co", "Co", "Co", "Pb", "Co", "Co", "Co", "Co", "Co", "Co", "Co", "Co", "Co", "Co", "Co", "Co", "Co", "Co"], "cell": [[3.5138, 5.555806, 0.0], [-7.0276, 5.555806, 0.0], [0.0, 1.111161, 18.178242]], "positions": [[-2.598318, 10.790362, 14.21752], [-0.911455, 6.932115, 14.618258], [-2.630121, 8.615497, 15.155837], [-4.415456, 4.693224, 15.745877], [-6.137431, 6.418299, 16.334253], [-0.887939, 8.053719, 16.82554], [-2.633858, 9.726252, 17.410891], [-4.394313, 5.844001, 17.945851], [-2.635431, 6.410202, 0.342994], [-0.878629, 8.0768, 0.879676], [-2.637385, 9.751226, 1.448431], [-0.87705, 5.836645, 1.935048], [-2.635546, 7.56448, 2.552475], [-0.881008, 9.196091, 3.09772], [-6.152298, 5.327527, 3.635807], [-0.877945, 7.012053, 4.011017], [-2.668224, 7.449497, 13.095736], [-0.906275, 9.205628, 13.091648], [-2.597583, 10.797105, 11.973025], [-0.911584, 6.937849, 11.57107], [-2.629332, 8.61789, 11.036243], [-4.416575, 4.690863, 10.452602], [-2.643961, 6.425986, 9.845973], [-0.887822, 8.062063, 9.361107], [-2.633007, 9.731547, 8.764924], [-4.393485, 5.829232, 8.281666], [-2.63289, 7.554735, 7.65053], [-0.876123, 9.188243, 7.119897], [-6.153686, 5.314888, 6.591795], [-0.868154, 7.004706, 6.20985], [-2.636643, 8.587001, 5.110282], [-4.394948, 4.839333, 5.10971], [0.98068, 5.273603, 14.240452], [-4.387675, 6.976698, 14.653864], [0.940001, 3.070853, 15.195481], [-4.350825, 10.263291, 15.726801], [0.877064, 6.416006, 16.323227], [-4.385448, 8.072325, 16.844668], [0.885262, 4.183843, 17.392467], [2.639516, 5.850774, 17.931073], [-6.152084, 6.419059, 0.330462], [-4.39398, 8.083534, 0.883311], [0.878256, 4.193015, 1.442927], [-4.395214, 5.838932, 1.937961], [0.875391, 2.009603, 2.551483], [-4.392997, 9.196463, 3.098251], [0.877528, 5.322628, 3.63015], [-4.393375, 7.015234, 4.011035], [-6.072422, 7.342863, 13.094415], [-4.358642, 9.255208, 13.091874], [0.978985, 5.278531, 11.948672], [-4.386782, 6.983435, 11.53363], [0.939292, 3.072702, 10.993785], [-4.34878, 10.260266, 10.474084], [-6.137395, 6.424823, 9.853065], [-4.385929, 8.079834, 9.342439], [0.882854, 4.188496, 8.785985], [2.638193, 5.833695, 8.300189], [0.871803, 2.007433, 7.671595], [-4.396787, 9.191264, 7.120468], [0.878404, 5.311736, 6.598352], [-4.401215, 7.007995, 6.210741], [0.874841, 3.029868, 5.111482], [2.630723, 4.836865, 5.109875], [-2.76631, 5.295877, 14.229956], [2.66269, 6.913525, 14.639083], [-2.70108, 3.051051, 15.185563], [-0.891391, 4.744944, 15.751631], [-2.64556, 6.417317, 16.339465], [-0.876431, 2.517638, 16.809831], [-2.643768, 4.17474, 17.396548], [-0.881509, 5.838371, 17.935554], [0.879408, 6.411771, 0.32572], [-0.879003, 2.523601, 0.869692], [-2.63636, 4.190706, 1.446502], [2.633465, 5.838384, 1.933581], [0.878421, 7.563372, 2.548754], [-0.879187, 3.639667, 3.095543], [-2.635114, 5.32392, 3.63282], [-0.881874, 1.457359, 4.012528], [0.816841, 7.338501, 13.095027], [-0.88876, 3.759565, 13.094742], [-2.765355, 5.302159, 11.958298], [2.662368, 6.916709, 11.549749], [-2.701826, 3.053251, 11.002972], [-0.893454, 4.743306, 10.447035], [0.874562, 6.421424, 9.86395], [-0.877711, 2.523882, 9.37919], [-2.643599, 4.182453, 8.779428], [-0.882026, 5.822532, 8.290766], [0.879238, 7.558083, 7.677823], [-0.881087, 3.633241, 7.132553], [-2.634613, 5.314726, 6.587181], [-0.883911, 1.448834, 6.213882], [-2.635621, 3.032426, 5.110609], [-0.875254, 4.833547, 5.112018]]}}, {"cell": "clean Σ5(100) twist boundary", "dft_version": "0.2.0", "k_mesh": [4, 4, 2], "energy_eV": -513145.8008726877, "stress_GPa": [[2.1205, -0.0032, 0.052], [-0.0032, 2.1253, -0.1039], [0.052, -0.1039, 0.7762]], "total_site_moment_bohr_magnetons": 195.7, "start_made_by": "relaxation in the learned potential PET-OMat", "start_angstrom": {"symbols": ["Co", "Co", "Co", "Co", "Co", "Co", "Co", "Co", "Co", "Co", "Co", "Co", "Co", "Co", "Co", "Co", "Co", "Co", "Co", "Co", "Co", "Co", "Co", "Co", "Co", "Co", "Co", "Co", "Co", "Co", "Co", "Co", "Co", "Co", "Co", "Co", "Co", "Co", "Co", "Co", "Co", "Co", "Co", "Co", "Co", "Co", "Co", "Co", "Co", "Co", "Co", "Co", "Co", "Co", "Co", "Co", "Co", "Co", "Co", "Co", "Co", "Co", "Co", "Co", "Co", "Co", "Co", "Co", "Co", "Co", "Co", "Co", "Co", "Co", "Co", "Co", "Co", "Co", "Co", "Co", "Co", "Co", "Co", "Co", "Co", "Co", "Co", "Co", "Co", "Co", "Co", "Co", "Co", "Co", "Co", "Co", "Co", "Co", "Co", "Co"], "cell": [[7.453895, -2.484632, 0.0], [2.484632, 7.453895, 0.0], [0.041411, -0.082821, 18.012229]], "positions": [[7.555285, 2.411191, 14.566749], [2.457577, 2.412761, 14.564645], [2.53662, 4.83325, 14.547994], [4.999454, 2.428413, 14.39701], [7.508661, -0.006897, 14.579157], [8.761604, 3.664341, 16.238944], [3.777966, 3.635213, 16.248772], [6.243269, 1.19243, 16.242713], [1.264661, 1.160509, 16.253542], [1.291151, 3.660859, 16.351185], [2.486001, 7.464932, 0.010518], [7.440442, 0.000803, 0.009139], [7.444361, 2.511895, 0.010707], [2.500426, 2.479785, 0.010321], [2.503322, 4.995065, 0.011922], [1.223394, 1.243916, 1.786878], [1.245772, 3.738006, 1.681547], [8.720062, 3.747938, 1.788441], [3.739682, 3.717143, 1.787354], [6.204811, 1.275381, 1.787699], [2.422438, 2.496818, 3.469056], [2.486878, 4.914631, 3.468794], [2.488417, 7.46432, 3.637353], [7.458682, 0.075435, 3.467399], [7.521989, 2.493816, 3.467871], [2.769241, 5.7717, 12.472725], [7.165768, -0.792041, 12.474829], [6.664953, 2.788164, 12.49148], [8.703415, 1.23207, 12.642464], [3.291428, 2.215989, 12.460317], [6.980185, 1.015601, 10.80053], [1.482067, 2.015431, 10.790702], [8.460918, 2.968712, 10.796761], [2.963584, 3.974241, 10.785932], [7.464391, -2.47404, 10.688289], [8.698516, 1.25148, 9.016727], [3.215246, 2.239615, 9.018106], [2.741839, 5.705359, 9.016538], [7.203685, -0.715155, 9.016925], [6.733015, 2.747258, 9.015323], [2.964139, 3.974005, 7.240367], [4.972838, 2.495453, 7.345698], [6.980726, 1.01503, 7.238804], [1.48323, 2.018467, 7.239891], [8.462793, 2.970995, 7.239546], [7.170519, -0.787765, 5.558189], [6.658802, 2.782363, 5.558451], [8.699477, 1.253781, 5.389892], [3.285895, 2.209428, 5.559846], [2.773953, 5.778308, 5.559375], [2.586021, -0.073441, 14.566749], [7.426841, 4.897393, 14.564645], [5.021252, -0.136013, 14.547994], [2.514822, 7.397676, 14.39701], [5.024029, 4.962367, 14.579157], [3.792341, 1.17971, 16.238944], [6.262598, -1.33405, 16.248772], [3.758637, 6.161694, 16.242713], [6.233924, 3.645141, 16.253542], [6.260415, 6.145491, 16.351185], [4.970633, 2.495669, 0.010518], [4.95581, 4.970066, 0.009139], [2.475097, 0.027263, 0.010707], [7.469689, 4.964416, 0.010321], [4.987954, 0.025801, 0.011922], [6.192657, 3.728548, 1.786878], [6.215035, 6.222638, 1.681547], [3.750799, 1.263307, 1.788441], [6.224313, -1.25212, 1.787354], [3.720179, 6.244645, 1.787699], [7.391701, 4.98145, 3.469056], [4.97151, -0.054632, 3.468794], [4.973049, 2.495057, 3.637353], [4.97405, 5.044698, 3.467399], [2.552725, 0.009185, 3.467871], [5.253872, 0.802436, 12.472725], [4.681136, 4.177223, 12.474829], [1.69569, 0.303532, 12.49148], [3.734152, -1.252562, 12.642464], [8.260691, 4.700621, 12.460317], [4.495553, 5.984865, 10.80053], [6.451331, 4.500063, 10.790702], [3.491655, 0.48408, 10.796761], [5.448216, -0.995022, 10.785932], [4.979759, 2.495223, 10.688289], [3.729253, -1.233151, 9.016727], [8.184509, 4.724247, 9.018106], [5.226471, 0.736095, 9.016538], [4.719053, 4.254109, 9.016925], [1.763752, 0.262626, 9.015323], [5.448771, -0.995259, 7.240367], [7.45747, -2.473811, 7.345698], [4.496095, 5.984294, 7.238804], [6.452494, 4.503098, 7.239891], [3.49353, 0.486364, 7.239546], [4.685887, 4.181498, 5.558189], [1.689539, 0.297731, 5.558451], [3.730213, -1.230851, 5.389892], [8.255159, 4.69406, 5.559846], [5.258585, 0.809045, 5.559375]]}, "relaxed_by_dft_angstrom": {"symbols": ["Co", "Co", "Co", "Co", "Co", "Co", "Co", "Co", "Co", "Co", "Co", "Co", "Co", "Co", "Co", "Co", "Co", "Co", "Co", "Co", "Co", "Co", "Co", "Co", "Co", "Co", "Co", "Co", "Co", "Co", "Co", "Co", "Co", "Co", "Co", "Co", "Co", "Co", "Co", "Co", "Co", "Co", "Co", "Co", "Co", "Co", "Co", "Co", "Co", "Co", "Co", "Co", "Co", "Co", "Co", "Co", "Co", "Co", "Co", "Co", "Co", "Co", "Co", "Co", "Co", "Co", "Co", "Co", "Co", "Co", "Co", "Co", "Co", "Co", "Co", "Co", "Co", "Co", "Co", "Co", "Co", "Co", "Co", "Co", "Co", "Co", "Co", "Co", "Co", "Co", "Co", "Co", "Co", "Co", "Co", "Co", "Co", "Co", "Co", "Co"], "cell": [[7.453895, -2.484632, 0.0], [2.484632, 7.453895, 0.0], [0.041411, -0.082821, 18.012229]], "positions": [[7.574829, 2.418711, 14.557733], [2.432145, 2.408647, 14.555177], [2.541164, 4.8124, 14.54188], [4.997622, 2.438359, 14.390403], [7.501468, 0.018266, 14.568661], [8.760157, 3.667073, 16.238679], [3.775393, 3.638, 16.252567], [6.242209, 1.196888, 16.241998], [1.262055, 1.164891, 16.256473], [1.288668, 3.663792, 16.35432], [2.48478, 7.466717, 0.010639], [7.432556, 0.006865, 0.010212], [7.447611, 2.520779, 0.010316], [2.496038, 2.474037, 0.010935], [2.510206, 4.99364, 0.011153], [1.222444, 1.245851, 1.785334], [1.245297, 3.739597, 1.678866], [8.720533, 3.748169, 1.787261], [3.738557, 3.717602, 1.785328], [6.205424, 1.27712, 1.787202], [2.399749, 2.491655, 3.476951], [2.492056, 4.89271, 3.477289], [2.486952, 7.46588, 3.64385], [7.45224, 0.099365, 3.477366], [7.544876, 2.500732, 3.477572], [2.786984, 5.782823, 12.481741], [7.147217, -0.809918, 12.484297], [6.650999, 2.804309, 12.497594], [8.710272, 1.224636, 12.649071], [3.307243, 2.195138, 12.470813], [6.981502, 1.012804, 10.800795], [1.482753, 2.0117, 10.786907], [8.463848, 2.965188, 10.797476], [2.965526, 3.969527, 10.783001], [7.465246, -2.477787, 10.685154], [8.699212, 1.249433, 9.016606], [3.215365, 2.22967, 9.017033], [2.750897, 5.702629, 9.016929], [7.196454, -0.715217, 9.016311], [6.736006, 2.75362, 9.016092], [2.965117, 3.972084, 7.241911], [4.973826, 2.494118, 7.348379], [6.981194, 1.015268, 7.239984], [1.482923, 2.017292, 7.241917], [8.464552, 2.970443, 7.240043], [7.152775, -0.802818, 5.550295], [6.644372, 2.799658, 5.549956], [8.699845, 1.251672, 5.383395], [3.301175, 2.189917, 5.549879], [2.793218, 5.792469, 5.549673], [2.605566, -0.06592, 14.557733], [7.401409, 4.893279, 14.555177], [5.025795, -0.156864, 14.54188], [2.51299, 7.407622, 14.390403], [5.016837, 4.987529, 14.568661], [3.790894, 1.182442, 16.238679], [6.260024, -1.331263, 16.252567], [3.757577, 6.166151, 16.241998], [6.231318, 3.649522, 16.256473], [6.257931, 6.148423, 16.35432], [4.969412, 2.497453, 0.010639], [4.947925, 4.976129, 0.010212], [2.478348, 0.036147, 0.010316], [7.465301, 4.958669, 0.010935], [4.994838, 0.024376, 0.011153], [6.191707, 3.730483, 1.785334], [6.21456, 6.224229, 1.678866], [3.751269, 1.263538, 1.787261], [6.223189, -1.251661, 1.785328], [3.720792, 6.246383, 1.787202], [7.369012, 4.976286, 3.476951], [4.976688, -0.076554, 3.477289], [4.971583, 2.496616, 3.64385], [4.967609, 5.068629, 3.477366], [2.575613, 0.016101, 3.477572], [5.271616, 0.813559, 12.481741], [4.662586, 4.159346, 12.484297], [1.681735, 0.319677, 12.497594], [3.741009, -1.259995, 12.649071], [8.276506, 4.679769, 12.470813], [4.49687, 5.982068, 10.800795], [6.452016, 4.496331, 10.786907], [3.494584, 0.480557, 10.797476], [5.450158, -0.999736, 10.783001], [4.980614, 2.491477, 10.685154], [3.729948, -1.235199, 9.016606], [8.184628, 4.714302, 9.017033], [5.235528, 0.733366, 9.016929], [4.711823, 4.254047, 9.016311], [1.766742, 0.268989, 9.016092], [5.449749, -0.99718, 7.241911], [7.458458, -2.475146, 7.348379], [4.496562, 5.984532, 7.239984], [6.452186, 4.501924, 7.241917], [3.495288, 0.485811, 7.240043], [4.668143, 4.166445, 5.550295], [1.675108, 0.315026, 5.549956], [3.730581, -1.232959, 5.383395], [8.270438, 4.674549, 5.549879], [5.27785, 0.823206, 5.549673]]}}, {"cell": "Σ5(100) twist boundary with one Pb", "site": "in place of one Co, with the grains slid, 12 neighbours at 2.65–2.73 Å and the next at 3.39", "energy_from_the_grain_eV": -1.096, "dft_version": "0.2.0", "k_mesh": [4, 4, 2], "energy_eV": -519933.46687700454, "stress_GPa": [[0.2373, -0.0027, 0.0424], [-0.0027, 0.242, -0.0904], [0.0424, -0.0904, -1.3591]], "total_site_moment_bohr_magnetons": 192.75, "start_made_by": "relaxation in the learned potential PET-OMat", "start_angstrom": {"symbols": ["Co", "Co", "Co", "Co", "Co", "Co", "Co", "Co", "Co", "Co", "Co", "Co", "Co", "Co", "Co", "Co", "Co", "Co", "Co", "Co", "Co", "Co", "Co", "Co", "Co", "Co", "Co", "Co", "Co", "Co", "Co", "Co", "Co", "Co", "Co", "Co", "Co", "Co", "Co", "Co", "Co", "Co", "Co", "Co", "Co", "Co", "Pb", "Co", "Co", "Co", "Co", "Co", "Co", "Co", "Co", "Co", "Co", "Co", "Co", "Co", "Co", "Co", "Co", "Co", "Co", "Co", "Co", "Co", "Co", "Co", "Co", "Co", "Co", "Co", "Co", "Co", "Co", "Co", "Co", "Co", "Co", "Co", "Co", "Co", "Co", "Co", "Co", "Co", "Co", "Co", "Co", "Co", "Co", "Co", "Co", "Co", "Co", "Co", "Co", "Co"], "cell": [[7.453895, -2.484632, 0.0], [2.484632, 7.453895, 0.0], [0.041411, -0.082821, 18.012229]], "positions": [[7.691451, 1.921152, 14.559542], [2.762353, 1.844944, 14.543239], [2.76751, 4.396411, 14.398192], [5.273249, 1.992108, 14.579202], [7.796609, -0.546513, 14.564363], [8.9924, 3.139419, 16.245249], [4.005705, 3.182062, 16.242379], [6.480842, 0.668398, 16.250614], [1.538308, 0.682886, 16.341464], [1.553006, 3.172205, 16.235564], [2.718674, 6.966528, -0.018166], [7.692123, -0.465198, -0.015276], [7.718921, 1.993307, 2e-05], [2.745713, 1.999758, -0.014094], [2.740092, 4.481103, -0.010171], [1.492384, 0.757237, 1.66866], [1.506717, 3.235135, 1.754318], [8.973896, 3.222331, 1.751641], [3.949301, 3.260314, 1.75004], [6.442481, 0.731235, 1.750907], [2.68781, 1.949252, 3.475516], [2.740433, 4.462161, 3.601435], [2.759284, 7.011993, 3.472287], [7.741051, -0.489705, 3.475901], [7.734712, 1.960574, 3.383859], [2.460726, 6.183932, 12.500914], [6.896253, -0.199689, 12.521072], [6.453247, 3.241546, 12.659428], [8.51648, 1.721761, 12.481544], [3.037905, 2.776503, 12.501636], [6.703339, 1.524845, 10.812903], [1.254132, 2.47143, 10.832031], [8.183079, 3.482642, 10.808856], [2.748466, 4.485927, 10.724562], [7.234466, -1.964986, 10.835178], [8.452642, 1.741645, 9.060047], [2.993987, 2.716134, 9.055947], [2.492115, 6.2524, 9.057648], [6.982412, -0.224923, 9.055301], [6.466841, 3.253604, 9.049538], [2.740631, 4.488329, 7.373665], [4.674928, 2.989086, 7.362423], [6.725387, 1.456667, 7.362802], [1.293743, 2.476068, 7.277116], [8.258413, 3.504188, 7.362628], [6.917227, -0.126709, 5.56727], [6.451052, 3.264951, 5.35127], [8.646335, 1.600997, 5.497982], [3.120985, 2.759817, 5.564956], [2.392701, 6.215686, 5.568908], [2.72461, -0.565271, 14.560883], [7.730463, 4.326918, 14.541614], [5.252209, -0.573407, 14.398073], [2.787085, 6.958774, 14.580643], [5.315353, 4.420734, 14.562394], [4.028014, 0.655733, 16.24322], [6.485603, -1.78819, 16.240699], [3.997546, 5.632587, 16.248877], [6.507488, 3.167415, 16.353211], [6.523275, 5.652125, 16.237083], [5.204697, 1.991919, -0.001205], [5.202171, 4.502567, 0.001421], [2.744582, -0.49258, -0.016839], [7.713556, 4.489913, 0.002628], [5.224782, -0.487915, -0.010021], [6.462096, 3.241793, 1.693759], [6.479852, 5.754194, 1.752031], [3.970747, 0.741863, 1.754541], [6.467786, -1.712299, 1.752679], [3.961921, 5.733448, 1.752589], [7.725968, 4.48724, 3.380831], [5.22511, -0.50587, 3.601557], [5.175234, 1.992424, 3.379055], [5.204158, 4.54801, 3.380122], [2.712671, -0.456254, 3.478688], [4.949583, 1.214427, 12.499295], [4.412153, 4.765875, 12.519494], [1.483897, 0.757244, 12.668564], [3.547489, -0.766786, 12.483067], [8.001623, 5.260076, 12.499567], [4.220874, 6.496263, 10.827793], [6.225102, 4.958205, 10.816543], [3.212014, 1.00048, 10.824087], [5.232546, -0.483253, 10.724199], [4.748474, 3.006352, 10.82015], [3.460701, -0.737251, 9.058355], [7.967772, 5.222661, 9.056673], [4.971877, 1.261364, 9.058354], [4.475528, 4.749785, 9.055441], [1.497785, 0.76914, 9.057102], [5.225438, -0.480213, 7.374831], [7.23646, -1.925501, 7.278597], [4.184415, 6.503299, 7.27778], [6.208431, 5.039338, 7.361628], [3.21199, 0.965895, 7.276255], [4.267998, 4.880664, 5.491484], [1.47957, 0.781367, 5.390925], [3.511932, -0.84183, 5.573169], [8.127299, 5.408882, 5.491525], [4.843615, 1.08253, 5.495263]]}, "relaxed_by_dft_angstrom": {"symbols": ["Co", "Co", "Co", "Co", "Co", "Co", "Co", "Co", "Co", "Co", "Co", "Co", "Co", "Co", "Co", "Co", "Co", "Co", "Co", "Co", "Co", "Co", "Co", "Co", "Co", "Co", "Co", "Co", "Co", "Co", "Co", "Co", "Co", "Co", "Co", "Co", "Co", "Co", "Co", "Co", "Co", "Co", "Co", "Co", "Co", "Co", "Pb", "Co", "Co", "Co", "Co", "Co", "Co", "Co", "Co", "Co", "Co", "Co", "Co", "Co", "Co", "Co", "Co", "Co", "Co", "Co", "Co", "Co", "Co", "Co", "Co", "Co", "Co", "Co", "Co", "Co", "Co", "Co", "Co", "Co", "Co", "Co", "Co", "Co", "Co", "Co", "Co", "Co", "Co", "Co", "Co", "Co", "Co", "Co", "Co", "Co", "Co", "Co", "Co", "Co"], "cell": [[7.453895, -2.484632, 0.0], [2.484632, 7.453895, 0.0], [0.041411, -0.082821, 18.012229]], "positions": [[7.651651, 1.918176, 14.561326], [2.787293, 1.842942, 14.550126], [2.762057, 4.425099, 14.39447], [5.262816, 2.009647, 14.576479], [7.817186, -0.556907, 14.568281], [8.98971, 3.146747, 16.245029], [4.004985, 3.189736, 16.239458], [6.477347, 0.675282, 16.250233], [1.534951, 0.687341, 16.337651], [1.552573, 3.177678, 16.234117], [2.713368, 6.97497, -0.015977], [7.699086, -0.45904, -0.015425], [7.708482, 1.984981, -0.001755], [2.751491, 2.012392, -0.014122], [2.730435, 4.492173, -0.008789], [1.490223, 0.763521, 1.665868], [1.507444, 3.239953, 1.751975], [8.969846, 3.227697, 1.749035], [3.949995, 3.270995, 1.748647], [6.437496, 0.739837, 1.748692], [2.713868, 1.953019, 3.470462], [2.735492, 4.489323, 3.602494], [2.748553, 7.02823, 3.47262], [7.755836, -0.49718, 3.470582], [7.693928, 1.965084, 3.380016], [2.43208, 6.151748, 12.501413], [6.907353, -0.177802, 12.513841], [6.472727, 3.218717, 12.667028], [8.525542, 1.700909, 12.48647], [3.038861, 2.800484, 12.496554], [6.703461, 1.518265, 10.811537], [1.26017, 2.468091, 10.830168], [8.185384, 3.472845, 10.807796], [2.748448, 4.480689, 10.722617], [7.235756, -1.969688, 10.833342], [8.455024, 1.729689, 9.06204], [3.002002, 2.718804, 9.063873], [2.48208, 6.245048, 9.063323], [6.991307, -0.22918, 9.062715], [6.467597, 3.237374, 9.058347], [2.741275, 4.481525, 7.375282], [4.686433, 2.979767, 7.350414], [6.728478, 1.458029, 7.351828], [1.291597, 2.468818, 7.282588], [8.251083, 3.498682, 7.351133], [6.926268, -0.114671, 5.57174], [6.469422, 3.24229, 5.358168], [8.636683, 1.593656, 5.507606], [3.112094, 2.781791, 5.569703], [2.372655, 6.183096, 5.571053], [2.683237, -0.568883, 14.560545], [7.75383, 4.326118, 14.550705], [5.246506, -0.544583, 14.394476], [2.775448, 6.977534, 14.576057], [5.334285, 4.409904, 14.568448], [4.023169, 0.661685, 16.243497], [6.486816, -1.779121, 16.238609], [3.992337, 5.641696, 16.248865], [6.504137, 3.172014, 16.349717], [6.521336, 5.65978, 16.235206], [5.195116, 2.002617, -0.002768], [5.211193, 4.5129, -0.002281], [2.735929, -0.496796, -0.015052], [7.723292, 4.500415, -0.000875], [5.214878, -0.476823, -0.008749], [6.459198, 3.248279, 1.672724], [6.480364, 5.75956, 1.749123], [3.966419, 0.747767, 1.752404], [6.468775, -1.702572, 1.751437], [3.957455, 5.742557, 1.751902], [7.741043, 4.481435, 3.378045], [5.219725, -0.479385, 3.60226], [5.175755, 2.017301, 3.383075], [5.229017, 4.530245, 3.381318], [2.679934, -0.461114, 3.472428], [4.918176, 1.18236, 12.500776], [4.422148, 4.789635, 12.5133], [1.50317, 0.73404, 12.672165], [3.556261, -0.785776, 12.487083], [8.006684, 5.285374, 12.496421], [4.221616, 6.487509, 10.823002], [6.232096, 4.952505, 10.818983], [3.215847, 0.990822, 10.819058], [5.232933, -0.488772, 10.722812], [4.75125, 3.002251, 10.821892], [3.465022, -0.748885, 9.064544], [7.976983, 5.223939, 9.061254], [4.960132, 1.254756, 9.06058], [4.486614, 4.746075, 9.059334], [1.498369, 0.752656, 9.052883], [5.225982, -0.48769, 7.374999], [7.239195, -1.938003, 7.282336], [4.192881, 6.496029, 7.281649], [6.209965, 5.022053, 7.349896], [3.211989, 0.96248, 7.281747], [4.299128, 4.883912, 5.510399], [1.493493, 0.760389, 5.377249], [3.525235, -0.85737, 5.568018], [8.115879, 5.410137, 5.506704], [4.823929, 1.072209, 5.510712]]}}, {"cell": "Σ5(100) twist boundary with one Pb", "site": "interstitial, with the grains slid, 12 neighbours at 2.55–2.88 Å and the next at 3.33", "energy_from_the_grain_eV": -0.27, "dft_version": "0.2.0", "k_mesh": [4, 4, 2], "energy_eV": -525064.0455745535, "stress_GPa": [[-1.7715, 0.0827, 0.2346], [0.0827, -2.1664, -0.1357], [0.2346, -0.1357, -3.1976]], "total_site_moment_bohr_magnetons": 193.69, "start_made_by": "relaxation in the learned potential PET-OMat", "start_angstrom": {"symbols": ["Co", "Co", "Co", "Co", "Co", "Co", "Co", "Co", "Co", "Co", "Co", "Co", "Co", "Co", "Co", "Co", "Co", "Co", "Co", "Co", "Co", "Co", "Co", "Co", "Co", "Co", "Co", "Co", "Co", "Co", "Co", "Co", "Co", "Co", "Co", "Co", "Co", "Co", "Co", "Co", "Co", "Co", "Co", "Co", "Co", "Co", "Co", "Co", "Co", "Co", "Co", "Co", "Co", "Co", "Co", "Co", "Co", "Co", "Co", "Co", "Co", "Co", "Co", "Co", "Co", "Co", "Co", "Co", "Co", "Co", "Co", "Co", "Co", "Co", "Co", "Co", "Co", "Co", "Co", "Co", "Co", "Co", "Co", "Co", "Co", "Co", "Co", "Co", "Co", "Co", "Co", "Co", "Co", "Co", "Co", "Co", "Co", "Co", "Co", "Co", "Pb"], "cell": [[7.453895, -2.484632, 0.0], [2.484632, 7.453895, 0.0], [0.041411, -0.082821, 18.012229]], "positions": [[9.764085, 2.827365, 12.337234], [2.540066, 2.550145, 14.640753], [2.992984, 4.888941, 14.528198], [4.908242, 2.543688, 14.357134], [7.643647, -0.083808, 14.636055], [9.019041, 3.794691, 16.400238], [4.003782, 3.751777, 16.36935], [6.411197, 1.269881, 16.381231], [1.473934, 1.22649, 16.322107], [1.525254, 3.737953, 16.425279], [2.723305, 7.553142, 0.073333], [7.666402, 0.127266, 0.073619], [7.670208, 2.631408, 0.058464], [2.682476, 2.591878, 0.075382], [2.74057, 5.098359, 0.070049], [1.464178, 1.34783, 1.85778], [1.443434, 3.877354, 1.76253], [8.914661, 3.845793, 1.801158], [3.967647, 3.828964, 1.761344], [6.444803, 1.39591, 1.841167], [2.654246, 2.669341, 3.475089], [2.749957, 5.011615, 3.460632], [2.636978, 7.523031, 3.596649], [7.6659, 0.142955, 3.484646], [7.765404, 2.667506, 3.622609], [4.167383, 6.434469, 12.894939], [6.485878, -0.944485, 12.708343], [6.318809, 2.57056, 12.269086], [8.322524, 0.935889, 12.421378], [3.171355, 2.303906, 12.444026], [6.61995, 0.779443, 10.716741], [1.17673, 1.854573, 10.649766], [8.130009, 2.750042, 10.604341], [2.690452, 3.780891, 10.61877], [7.297797, -2.629872, 10.874319], [8.381461, 1.03812, 8.937699], [2.902715, 2.006507, 8.956506], [2.455636, 5.566558, 8.969909], [6.896856, -0.939701, 8.985174], [6.404087, 2.557707, 8.945014], [2.678214, 3.797118, 7.245256], [4.657426, 2.326937, 7.265886], [6.657302, 0.792452, 7.200956], [1.15995, 1.808235, 7.185107], [8.149761, 2.782593, 7.279956], [6.793605, -0.949002, 5.413492], [6.394565, 2.567019, 5.561625], [8.468856, 1.090343, 5.443627], [2.959952, 1.979479, 5.571093], [2.41043, 5.611148, 5.571436], [2.896912, 0.155216, 14.498539], [7.716155, 5.224903, 14.590245], [5.262757, 0.068594, 14.637419], [2.644585, 7.401892, 14.538599], [5.313328, 5.035941, 14.609453], [3.961186, 1.330934, 16.342628], [6.472225, -1.214012, 16.414044], [4.030007, 6.252956, 16.274149], [6.432521, 3.831025, 16.383859], [6.47789, 6.314015, 16.368654], [5.191357, 2.612141, 0.073204], [5.185377, 5.109938, 0.068167], [2.697721, 0.144764, 0.069505], [7.656893, 5.082766, 0.078289], [5.19764, 0.150423, 0.081729], [6.431272, 3.833349, 1.844581], [6.407951, 6.360862, 1.772435], [3.944947, 1.367411, 1.81561], [6.454086, -1.142402, 1.754246], [3.958014, 6.362023, 1.856362], [7.626563, 5.153208, 3.468608], [5.238761, 0.045555, 3.453284], [5.130213, 2.558059, 3.601877], [5.183265, 5.106559, 3.488393], [2.802155, 0.182311, 3.62405], [4.853752, 0.750723, 12.453653], [4.546673, 4.120009, 12.4882], [1.292535, 1.158055, 12.875663], [3.913121, -1.418293, 12.721867], [8.00315, 4.377802, 12.356394], [4.1908, 5.730658, 10.655485], [6.187717, 4.316835, 10.69881], [3.057489, 0.289187, 10.89581], [5.168747, -1.179113, 10.687595], [4.669782, 2.327712, 10.587133], [3.427068, -1.407127, 8.987321], [7.92007, 4.547031, 8.989116], [4.898553, 0.547366, 8.983262], [4.418414, 4.063111, 8.934856], [1.442493, 0.069213, 8.972502], [5.16569, -1.174954, 7.23049], [7.147631, -2.632165, 7.268266], [4.188708, 5.779396, 7.191412], [6.147751, 4.311375, 7.200681], [3.176404, 0.283739, 7.271625], [4.315829, 4.018799, 5.424481], [1.423165, 0.078454, 5.543893], [3.508469, -1.397714, 5.437702], [7.936738, 4.45996, 5.565186], [4.890888, 0.646631, 5.563043], [7.725162, 2.575621, 14.406243]]}, "relaxed_by_dft_angstrom": {"symbols": ["Co", "Co", "Co", "Co", "Co", "Co", "Co", "Co", "Co", "Co", "Co", "Co", "Co", "Co", "Co", "Co", "Co", "Co", "Co", "Co", "Co", "Co", "Co", "Co", "Co", "Co", "Co", "Co", "Co", "Co", "Co", "Co", "Co", "Co", "Co", "Co", "Co", "Co", "Co", "Co", "Co", "Co", "Co", "Co", "Co", "Co", "Co", "Co", "Co", "Co", "Co", "Co", "Co", "Co", "Co", "Co", "Co", "Co", "Co", "Co", "Co", "Co", "Co", "Co", "Co", "Co", "Co", "Co", "Co", "Co", "Co", "Co", "Co", "Co", "Co", "Co", "Co", "Co", "Co", "Co", "Co", "Co", "Co", "Co", "Co", "Co", "Co", "Co", "Co", "Co", "Co", "Co", "Co", "Co", "Co", "Co", "Co", "Co", "Co", "Co", "Pb"], "cell": [[7.453895, -2.484632, 0.0], [2.484632, 7.453895, 0.0], [0.041411, -0.082821, 18.012229]], "positions": [[9.757658, 2.803846, 12.356223], [2.560811, 2.544645, 14.639801], [3.006724, 4.894007, 14.524348], [4.929791, 2.541697, 14.361974], [7.65466, -0.103694, 14.652506], [9.013684, 3.782097, 16.37831], [4.004264, 3.747488, 16.368284], [6.415785, 1.277954, 16.358727], [1.4732, 1.222805, 16.327256], [1.521007, 3.74205, 16.40484], [2.720405, 7.547562, 0.075898], [7.671278, 0.123431, 0.072795], [7.668627, 2.624743, 0.066368], [2.679587, 2.598207, 0.077178], [2.735085, 5.098543, 0.070332], [1.462192, 1.345584, 1.856346], [1.447844, 3.876198, 1.755729], [8.912976, 3.843946, 1.798088], [3.967613, 3.828401, 1.750155], [6.447813, 1.395208, 1.84273], [2.660862, 2.687892, 3.478237], [2.76666, 5.027803, 3.462701], [2.627673, 7.51758, 3.590567], [7.672915, 0.113091, 3.477141], [7.76355, 2.659797, 3.623546], [4.159033, 6.44344, 12.870255], [6.495136, -0.919512, 12.725619], [6.338373, 2.548127, 12.24391], [8.302458, 0.965891, 12.38729], [3.155281, 2.385583, 12.446554], [6.594225, 0.765899, 10.716945], [1.163931, 1.873172, 10.666343], [8.142399, 2.752204, 10.581112], [2.696416, 3.789343, 10.617755], [7.291408, -2.624711, 10.861258], [8.382792, 1.03382, 8.929444], [2.893577, 2.020311, 8.952605], [2.458808, 5.56633, 8.964168], [6.887883, -0.935253, 8.978058], [6.39924, 2.543788, 8.95045], [2.675948, 3.798957, 7.248304], [4.649664, 2.325901, 7.272079], [6.657187, 0.787881, 7.197647], [1.156006, 1.802088, 7.188616], [8.14911, 2.782996, 7.290842], [6.798826, -0.948248, 5.416083], [6.407424, 2.547955, 5.573817], [8.47584, 1.099737, 5.450607], [2.938459, 1.978743, 5.570586], [2.38862, 5.614887, 5.571218], [2.851231, 0.134491, 14.55142], [7.745169, 5.222881, 14.606976], [5.235942, 0.074122, 14.646783], [2.65374, 7.379222, 14.544474], [5.310577, 5.035355, 14.632406], [3.962791, 1.323876, 16.348046], [6.470593, -1.214205, 16.411974], [4.020864, 6.248254, 16.290212], [6.444941, 3.815185, 16.359643], [6.478614, 6.302462, 16.385919], [5.194672, 2.605526, 0.076234], [5.195004, 5.09571, 0.070494], [2.697624, 0.140266, 0.068457], [7.659447, 5.083324, 0.079627], [5.196864, 0.153733, 0.08396], [6.432392, 3.829004, 1.850464], [6.413795, 6.357395, 1.763005], [3.945981, 1.371578, 1.809117], [6.454943, -1.141008, 1.743065], [3.95908, 6.356232, 1.850256], [7.63638, 5.173761, 3.473626], [5.251719, 0.060956, 3.454076], [5.113899, 2.553837, 3.602458], [5.191011, 5.082598, 3.478496], [2.796439, 0.176325, 3.61572], [4.816114, 0.748375, 12.471158], [4.614483, 4.149999, 12.477524], [1.311878, 1.157506, 12.870572], [3.924527, -1.423429, 12.753325], [7.994966, 4.375354, 12.35093], [4.200377, 5.723779, 10.65924], [6.194533, 4.321613, 10.687951], [3.055787, 0.304903, 10.883769], [5.157133, -1.169111, 10.716183], [4.657862, 2.328725, 10.582222], [3.437138, -1.408855, 8.977124], [7.922609, 4.551845, 8.985525], [4.886039, 0.554234, 8.976853], [4.426349, 4.063697, 8.925731], [1.439263, 0.065069, 8.972311], [5.162616, -1.173096, 7.235284], [7.14646, -2.632918, 7.276388], [4.190527, 5.783123, 7.193812], [6.144836, 4.314246, 7.198976], [3.171102, 0.285808, 7.280561], [4.320896, 4.022854, 5.427457], [1.436999, 0.059323, 5.546672], [3.514361, -1.38559, 5.441132], [7.913113, 4.460331, 5.568149], [4.870692, 0.64868, 5.563143], [7.729603, 2.573592, 14.38455]]}}], "run_times": ["r²SCAN equation of state in the DFT code (1 atoms): 20 s on 16 vCPUs (Intel Xeon).", "vibrations with the learned potential PET-OMat (108 atoms): 93 s on 16 vCPUs (AMD EPYC).", "search for sites, and vibrations, with the learned potential PET-OMat, 4 runs (88 to 108 atoms): 117 to 214 s each on 16 vCPUs (AMD EPYC).", "r²SCAN relaxation, 2 runs (108 atoms): 507 to 1,423 s each on 16 vCPUs (AMD EPYC, Intel Xeon).", "search for the boundary's structure with the learned potential PET-OMat, 3 runs (88 to 100 atoms): 51 to 63 s each on 16 vCPUs (AMD EPYC).", "r²SCAN relaxation, 8 runs (88 to 101 atoms): 666 to 3,939 s each on 60 vCPUs (AMD EPYC, Intel Xeon)."]}